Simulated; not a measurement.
{"material": "Zn in Co at 550 K", "family": "solutes at the grain boundaries of liners, plugs and other chip metals", "design": {"metal": "Co", "solute": "Zn", "kelvin": 550}, "subject": "A solute's segregation to high-angle grain boundaries of a metal", "method": "The DFT code: r²SCAN with PAW at 420 eV and Gaussian smearing of 0.2 eV, extrapolated to none, with spin where the host is Co, and a starting spin on solutes that may keep one. One solute lies in a crystal of 96 to 128 atoms, or at one of three high-angle boundaries in a periodic bicrystal of 80 to 112. The learned potential PET-OMat (or PET-MAD, for Ti, and for O and F in Co, Mo and W) picks up to four sites at each, and DFT relaxes them. The boundaries' widths, the harmonic vibrations and the thermal expansion come from such a potential. White and Coghlan's isotherm combines the sites. Each energy is corrected, from DFT's stress, for the strain that the cell would release if the grain could swell or the boundary widen. The boundary's stiffness is the potential's.", "check_against_measurements": {"summary": "No usable free energy of one solute was found measured in any of these metals, so the checks are on others. On fourteen pairs in Cu, Ni, Al, Pt and Nb, the change between two solutes was 0.28 eV off, against 0.46 for predicting no change, and on ten in Fe it was 0.55 against 0.35, mostly since P and S were 1.1 and 0.7 eV too strong, with nearly every large change in the right direction. The measured values were about 0.6 of ours, so the error grows with the strength. Four pairs in hcp metals were checked, which is too few for a verdict. Ca and Y in Mg (−0.37 and −0.25 eV) were near the −0.32 and −0.27 that we derived from single boundaries' profiles (Mouhib 2024, whose own value from the peak is about −0.16, and Robson 2016). Co and Cr in Zr were too strong by 1.2 and 0.5 eV, against tracer diffusion's −0.07 and 0 (Corvalán Moya 2007), and the cause is unchecked. In an as-grown Ru film, which needn't be at equilibrium, one impurity that segregates in our calculation wasn't enriched at the boundaries (Wang and co-workers). Nothing checks the deepest site or the added volume, and the clean boundaries' energies, which the reports print, failed a check against hot metals, by threefold in W and Mo.", "properties": {"free energy of segregation to the boundaries": {"bar": "unchecked", "least_change_taken_as_resolved": "0.7 eV"}}, "failed": {"a clean boundary's energy": "an error in a change of 0.60 in the logarithm, against a bar of 0.30 and 0.50 for predicting no change"}}, "limits": "Three ordered boundaries stand for a polycrystal's. The sites fill independently, so solutes neither attract nor repel one another, beyond their own images 5 to 10 Å away. Whether the solute would dissolve or precipitate isn't tested. A site is set aside if the boundary rebuilds around it and stays so without the solute. In the small cell one grain can slide about 1 Å towards a solute. Such sites are kept, and their number is rough. A solute with no preference comes out near −0.05 eV, since the sites that are counted can make several monolayers. The boundaries in Ti, hcp Co and Au include twins or other boundaries of low energy, since some that are more general rebuild in the potential. r²SCAN in the DFT code gives hcp Co a fault of −75 mJ/m², against a measured 27 (Korner 1983), and magnetises Pd, which is held nonmagnetic here. The causes are unchecked. A solute with spin starts from one state in each cell, and no lower one is sought. In test cells of non-magnetic metals, of which only Cu's had a grain boundary, other starts lowered none by more than 0.13 eV, except Co in Au (0.7 eV). At the twist boundaries of Ti and hcp Co, the k-mesh lacks some of the cell's symmetry along its long axis, which the DFT code may warn of. The effect wasn't measured.", "values": [{"property": "volume that one dissolved atom adds", "value": 1.928, "unit": "Å³"}, {"property": "free energy of segregation to the boundaries", "value": -0.224, "unit": "eV"}, {"property": "segregation energy at the deepest site that was calculated", "value": -0.401, "unit": "eV"}], "free_energy_of_segregation_eV_by_kelvin": {"400": -0.239, "500": -0.228, "600": -0.22, "700": -0.214, "800": -0.209, "900": -0.206}, "report": "Co is fcc here, with a = 3.514 Å and a bulk modulus of 210 GPa, and is ferromagnetic, with 1.95 µB an atom.\nIn the grain, Zn (in place of one Co, 12 neighbours at 2.52 Å and the next at 3.51) changes the volume by +1.93 Å³, or +18% of one Co atom's. The learned potential PET-OMat relaxed that cell, and r²SCAN relaxed it further.\nThe energy to move one Zn from the grain to each site, without vibrations, so that a negative one attracts it. The learned potential PET-OMat picked and first relaxed these sites, and r²SCAN in the DFT code relaxed them further wherever its forces asked for that. A site's number names a place in that clean boundary, and is the same for every solute in this metal. Its count can take in other sites that are nearly alike.\n  Σ5(210) tilt, clean 1.48 J/m² at 0 K:\n    -0.40 eV, counted as 7.2 sites/nm² (in place of one Co, 0.0 Å from site 3, 12 neighbours at 2.59–2.64 Å and the next at 3.49)\n    -0.18 eV, counted as 7.2 sites/nm² (in place of one Co, 0.1 Å from site 2, 11 neighbours at 2.44–2.68 Å and the next at 3.23)\n    -0.16 eV, counted as 7.2 sites/nm² (in place of one Co, 0.1 Å from site 2, 11 neighbours at 2.45–2.66 Å and the next at 3.21)\n  Σ5(310) tilt, clean 1.42 J/m² at 0 K:\n    -0.37 eV, counted as 5.1 sites/nm² (in place of one Co, 0.0 Å from site 2, 14 neighbours at 2.56–2.80 Å and the next at 3.52)\n    -0.08 eV, counted as 10.2 sites/nm² (in place of one Co, 0.0 Å from site 5, 12 neighbours at 2.40–2.97 Å and the next at 3.47)\n    -0.07 eV, counted as 5.1 sites/nm² (in place of one Co, 0.1 Å from site 1, 10 neighbours at 2.40–2.53 Å and the next at 3.40)\n  Σ5(100) twist, clean 1.22 J/m² at 0 K:\n    -0.28 eV, counted as 6.5 sites/nm² (in place of one Co, with the grains slid, 12 neighbours at 2.57–2.60 Å and the next at 3.45)\n    +0.06 eV, counted as 19.4 sites/nm² (in place of one Co, 0.1 Å from site 6, with like sites only 2.45 Å apart, 12 neighbours at 2.46–2.59 Å and the next at 3.45)\nTo the three boundaries together, at 550 K and a quarter of a monolayer, the free energy of segregation is -0.22 eV. It would be -0.25 without the vibrations and thermal expansion, which are the learned potential's, on the structures that it relaxed.", "cells": [{"cell": "clean grain", "dft_version": "0.2.0", "k_mesh": [6, 6, 6], "energy_eV": -554207.6411889852, "stress_GPa": [[0.1289, 0.0, -0.0], [0.0, 0.1289, 0.0], [-0.0, 0.0, 0.1289]], "total_site_moment_bohr_magnetons": 210.28, "start_made_by": "the ideal lattice", "start_angstrom": {"symbols": ["Co", "Co", "Co", "Co", "Co", "Co", "Co", "Co", "Co", "Co", "Co", "Co", "Co", "Co", "Co", "Co", "Co", "Co", "Co", "Co", "Co", "Co", "Co", "Co", "Co", "Co", "Co", "Co", "Co", "Co", "Co", "Co", "Co", "Co", "Co", "Co", "Co", "Co", "Co", "Co", "Co", "Co", "Co", "Co", "Co", "Co", "Co", "Co", "Co", "Co", "Co", "Co", "Co", "Co", "Co", "Co", "Co", "Co", "Co", "Co", "Co", "Co", "Co", "Co", "Co", "Co", "Co", "Co", "Co", "Co", "Co", "Co", "Co", "Co", "Co", "Co", "Co", "Co", "Co", "Co", "Co", "Co", "Co", "Co", "Co", "Co", "Co", "Co", "Co", "Co", "Co", "Co", "Co", "Co", "Co", "Co", "Co", "Co", "Co", "Co", "Co", "Co", "Co", "Co", "Co", "Co", "Co", "Co"], "cell": [[10.5414, 0.0, 0.0], [0.0, 10.5414, 0.0], [0.0, 0.0, 10.5414]], "positions": [[0.0, 0.0, 0.0], [0.0, 1.7569, 1.7569], [1.7569, 0.0, 1.7569], [1.7569, 1.7569, 0.0], [0.0, 0.0, 3.5138], [0.0, 1.7569, 5.2707], [1.7569, 0.0, 5.2707], [1.7569, 1.7569, 3.5138], [0.0, 0.0, 7.0276], [0.0, 1.7569, 8.7845], [1.7569, 0.0, 8.7845], [1.7569, 1.7569, 7.0276], [0.0, 3.5138, 0.0], [0.0, 5.2707, 1.7569], [1.7569, 3.5138, 1.7569], [1.7569, 5.2707, 0.0], [0.0, 3.5138, 3.5138], [0.0, 5.2707, 5.2707], [1.7569, 3.5138, 5.2707], [1.7569, 5.2707, 3.5138], [0.0, 3.5138, 7.0276], [0.0, 5.2707, 8.7845], [1.7569, 3.5138, 8.7845], [1.7569, 5.2707, 7.0276], [0.0, 7.0276, 0.0], [0.0, 8.7845, 1.7569], [1.7569, 7.0276, 1.7569], [1.7569, 8.7845, 0.0], [0.0, 7.0276, 3.5138], [0.0, 8.7845, 5.2707], [1.7569, 7.0276, 5.2707], [1.7569, 8.7845, 3.5138], [0.0, 7.0276, 7.0276], [0.0, 8.7845, 8.7845], [1.7569, 7.0276, 8.7845], [1.7569, 8.7845, 7.0276], [3.5138, 0.0, 0.0], [3.5138, 1.7569, 1.7569], [5.2707, 0.0, 1.7569], [5.2707, 1.7569, 0.0], [3.5138, 0.0, 3.5138], [3.5138, 1.7569, 5.2707], [5.2707, 0.0, 5.2707], [5.2707, 1.7569, 3.5138], [3.5138, 0.0, 7.0276], [3.5138, 1.7569, 8.7845], [5.2707, 0.0, 8.7845], [5.2707, 1.7569, 7.0276], [3.5138, 3.5138, 0.0], [3.5138, 5.2707, 1.7569], [5.2707, 3.5138, 1.7569], [5.2707, 5.2707, 0.0], [3.5138, 3.5138, 3.5138], [3.5138, 5.2707, 5.2707], [5.2707, 3.5138, 5.2707], [5.2707, 5.2707, 3.5138], [3.5138, 3.5138, 7.0276], [3.5138, 5.2707, 8.7845], [5.2707, 3.5138, 8.7845], [5.2707, 5.2707, 7.0276], [3.5138, 7.0276, 0.0], [3.5138, 8.7845, 1.7569], [5.2707, 7.0276, 1.7569], [5.2707, 8.7845, 0.0], [3.5138, 7.0276, 3.5138], [3.5138, 8.7845, 5.2707], [5.2707, 7.0276, 5.2707], [5.2707, 8.7845, 3.5138], [3.5138, 7.0276, 7.0276], [3.5138, 8.7845, 8.7845], [5.2707, 7.0276, 8.7845], [5.2707, 8.7845, 7.0276], [7.0276, 0.0, 0.0], [7.0276, 1.7569, 1.7569], [8.7845, 0.0, 1.7569], [8.7845, 1.7569, 0.0], [7.0276, 0.0, 3.5138], [7.0276, 1.7569, 5.2707], [8.7845, 0.0, 5.2707], [8.7845, 1.7569, 3.5138], [7.0276, 0.0, 7.0276], [7.0276, 1.7569, 8.7845], [8.7845, 0.0, 8.7845], [8.7845, 1.7569, 7.0276], [7.0276, 3.5138, 0.0], [7.0276, 5.2707, 1.7569], [8.7845, 3.5138, 1.7569], [8.7845, 5.2707, 0.0], [7.0276, 3.5138, 3.5138], [7.0276, 5.2707, 5.2707], [8.7845, 3.5138, 5.2707], [8.7845, 5.2707, 3.5138], [7.0276, 3.5138, 7.0276], [7.0276, 5.2707, 8.7845], [8.7845, 3.5138, 8.7845], [8.7845, 5.2707, 7.0276], [7.0276, 7.0276, 0.0], [7.0276, 8.7845, 1.7569], [8.7845, 7.0276, 1.7569], [8.7845, 8.7845, 0.0], [7.0276, 7.0276, 3.5138], [7.0276, 8.7845, 5.2707], [8.7845, 7.0276, 5.2707], [8.7845, 8.7845, 3.5138], [7.0276, 7.0276, 7.0276], [7.0276, 8.7845, 8.7845], [8.7845, 7.0276, 8.7845], [8.7845, 8.7845, 7.0276]]}, "relaxed_by_dft_angstrom": {"symbols": ["Co", "Co", "Co", "Co", "Co", "Co", "Co", "Co", "Co", "Co", "Co", "Co", "Co", "Co", "Co", "Co", "Co", "Co", "Co", "Co", "Co", "Co", "Co", "Co", "Co", "Co", "Co", "Co", "Co", "Co", "Co", "Co", "Co", "Co", "Co", "Co", "Co", "Co", "Co", "Co", "Co", "Co", "Co", "Co", "Co", "Co", "Co", "Co", "Co", "Co", "Co", "Co", "Co", "Co", "Co", "Co", "Co", "Co", "Co", "Co", "Co", "Co", "Co", "Co", "Co", "Co", "Co", "Co", "Co", "Co", "Co", "Co", "Co", "Co", "Co", "Co", "Co", "Co", "Co", "Co", "Co", "Co", "Co", "Co", "Co", "Co", "Co", "Co", "Co", "Co", "Co", "Co", "Co", "Co", "Co", "Co", "Co", "Co", "Co", "Co", "Co", "Co", "Co", "Co", "Co", "Co", "Co", "Co"], "cell": [[10.5414, 0.0, 0.0], [0.0, 10.5414, 0.0], [0.0, 0.0, 10.5414]], "positions": [[0.0, 0.0, 0.0], [0.0, 1.7569, 1.7569], [1.7569, 0.0, 1.7569], [1.7569, 1.7569, 0.0], [0.0, 0.0, 3.5138], [0.0, 1.7569, 5.2707], [1.7569, 0.0, 5.2707], [1.7569, 1.7569, 3.5138], [0.0, 0.0, 7.0276], [0.0, 1.7569, 8.7845], [1.7569, 0.0, 8.7845], [1.7569, 1.7569, 7.0276], [0.0, 3.5138, 0.0], [0.0, 5.2707, 1.7569], [1.7569, 3.5138, 1.7569], [1.7569, 5.2707, 0.0], [0.0, 3.5138, 3.5138], [0.0, 5.2707, 5.2707], [1.7569, 3.5138, 5.2707], [1.7569, 5.2707, 3.5138], [0.0, 3.5138, 7.0276], [0.0, 5.2707, 8.7845], [1.7569, 3.5138, 8.7845], [1.7569, 5.2707, 7.0276], [0.0, 7.0276, 0.0], [0.0, 8.7845, 1.7569], [1.7569, 7.0276, 1.7569], [1.7569, 8.7845, 0.0], [0.0, 7.0276, 3.5138], [0.0, 8.7845, 5.2707], [1.7569, 7.0276, 5.2707], [1.7569, 8.7845, 3.5138], [0.0, 7.0276, 7.0276], [0.0, 8.7845, 8.7845], [1.7569, 7.0276, 8.7845], [1.7569, 8.7845, 7.0276], [3.5138, 0.0, 0.0], [3.5138, 1.7569, 1.7569], [5.2707, 0.0, 1.7569], [5.2707, 1.7569, 0.0], [3.5138, 0.0, 3.5138], [3.5138, 1.7569, 5.2707], [5.2707, 0.0, 5.2707], [5.2707, 1.7569, 3.5138], [3.5138, 0.0, 7.0276], [3.5138, 1.7569, 8.7845], [5.2707, 0.0, 8.7845], [5.2707, 1.7569, 7.0276], [3.5138, 3.5138, 0.0], [3.5138, 5.2707, 1.7569], [5.2707, 3.5138, 1.7569], [5.2707, 5.2707, 0.0], [3.5138, 3.5138, 3.5138], [3.5138, 5.2707, 5.2707], [5.2707, 3.5138, 5.2707], [5.2707, 5.2707, 3.5138], [3.5138, 3.5138, 7.0276], [3.5138, 5.2707, 8.7845], [5.2707, 3.5138, 8.7845], [5.2707, 5.2707, 7.0276], [3.5138, 7.0276, 0.0], [3.5138, 8.7845, 1.7569], [5.2707, 7.0276, 1.7569], [5.2707, 8.7845, 0.0], [3.5138, 7.0276, 3.5138], [3.5138, 8.7845, 5.2707], [5.2707, 7.0276, 5.2707], [5.2707, 8.7845, 3.5138], [3.5138, 7.0276, 7.0276], [3.5138, 8.7845, 8.7845], [5.2707, 7.0276, 8.7845], [5.2707, 8.7845, 7.0276], [7.0276, 0.0, 0.0], [7.0276, 1.7569, 1.7569], [8.7845, 0.0, 1.7569], [8.7845, 1.7569, 0.0], [7.0276, 0.0, 3.5138], [7.0276, 1.7569, 5.2707], [8.7845, 0.0, 5.2707], [8.7845, 1.7569, 3.5138], [7.0276, 0.0, 7.0276], [7.0276, 1.7569, 8.7845], [8.7845, 0.0, 8.7845], [8.7845, 1.7569, 7.0276], [7.0276, 3.5138, 0.0], [7.0276, 5.2707, 1.7569], [8.7845, 3.5138, 1.7569], [8.7845, 5.2707, 0.0], [7.0276, 3.5138, 3.5138], [7.0276, 5.2707, 5.2707], [8.7845, 3.5138, 5.2707], [8.7845, 5.2707, 3.5138], [7.0276, 3.5138, 7.0276], [7.0276, 5.2707, 8.7845], [8.7845, 3.5138, 8.7845], [8.7845, 5.2707, 7.0276], [7.0276, 7.0276, 0.0], [7.0276, 8.7845, 1.7569], [8.7845, 7.0276, 1.7569], [8.7845, 8.7845, 0.0], [7.0276, 7.0276, 3.5138], [7.0276, 8.7845, 5.2707], [8.7845, 7.0276, 5.2707], [8.7845, 8.7845, 3.5138], [7.0276, 7.0276, 7.0276], [7.0276, 8.7845, 8.7845], [8.7845, 7.0276, 8.7845], [8.7845, 8.7845, 7.0276]]}}, {"cell": "grain with one Zn", "site": "in place of one Co, 12 neighbours at 2.52 Å and the next at 3.51", "energy_from_the_grain_eV": 0.0, "dft_version": "0.2.0", "k_mesh": [6, 6, 6], "energy_eV": -552401.5373538431, "stress_GPa": [[-0.2165, 0.0, -0.0], [0.0, -0.2165, 0.0], [-0.0, 0.0, -0.2165]], "total_site_moment_bohr_magnetons": 207.81, "start_made_by": "relaxation in the learned potential PET-OMat", "start_angstrom": {"symbols": ["Zn", "Co", "Co", "Co", "Co", "Co", "Co", "Co", "Co", "Co", "Co", "Co", "Co", "Co", "Co", "Co", "Co", "Co", "Co", "Co", "Co", "Co", "Co", "Co", "Co", "Co", "Co", "Co", "Co", "Co", "Co", "Co", "Co", "Co", "Co", "Co", "Co", "Co", "Co", "Co", "Co", "Co", "Co", "Co", "Co", "Co", "Co", "Co", "Co", "Co", "Co", "Co", "Co", "Co", "Co", "Co", "Co", "Co", "Co", "Co", "Co", "Co", "Co", "Co", "Co", "Co", "Co", "Co", "Co", "Co", "Co", "Co", "Co", "Co", "Co", "Co", "Co", "Co", "Co", "Co", "Co", "Co", "Co", "Co", "Co", "Co", "Co", "Co", "Co", "Co", "Co", "Co", "Co", "Co", "Co", "Co", "Co", "Co", "Co", "Co", "Co", "Co", "Co", "Co", "Co", "Co", "Co", "Co"], "cell": [[10.5414, 0.0, 0.0], [0.0, 10.5414, 0.0], [0.0, 0.0, 10.5414]], "positions": [[0.001141, 0.002503, 0.005775], [0.001141, 1.795249, 1.798521], [1.793887, 0.002503, 1.798521], [1.793887, 1.795249, 0.005775], [0.001141, 0.002503, 3.51108], [0.001141, 1.756878, 5.276475], [1.755516, 0.002503, 5.276475], [1.762155, 1.763517, 3.524285], [0.001141, 0.002503, 7.04187], [0.001141, 1.795249, 8.754429], [1.793887, 0.002503, 8.754429], [1.762155, 1.763517, 7.028665], [0.001141, 3.507808, 0.005775], [0.001141, 5.273203, 1.76015], [1.762155, 3.521013, 1.766789], [1.755516, 5.273203, 0.005775], [0.001141, 3.516327, 3.519599], [0.001141, 5.273203, 5.276475], [1.758231, 3.519044, 5.276475], [1.758231, 5.273203, 3.522317], [0.001141, 3.516327, 7.033352], [0.001141, 5.273203, 8.7928], [1.762155, 3.521013, 8.786162], [1.758231, 5.273203, 7.030634], [0.001141, 7.038598, 0.005775], [0.001141, 8.751157, 1.798521], [1.762155, 7.025393, 1.766789], [1.793887, 8.751157, 0.005775], [0.001141, 7.030079, 3.519599], [0.001141, 8.789528, 5.276475], [1.758231, 7.027362, 5.276475], [1.762155, 8.78289, 3.524285], [0.001141, 7.030079, 7.033352], [0.001141, 8.751157, 8.754429], [1.762155, 7.025393, 8.786162], [1.762155, 8.78289, 7.028665], [3.506446, 0.002503, 0.005775], [3.519651, 1.763517, 1.766789], [5.271841, 0.002503, 1.76015], [5.271841, 1.756878, 0.005775], [3.514965, 0.002503, 3.519599], [3.517683, 1.759593, 5.276475], [5.271841, 0.002503, 5.276475], [5.271841, 1.759593, 3.522317], [3.514965, 0.002503, 7.033352], [3.519651, 1.763517, 8.786162], [5.271841, 0.002503, 8.7928], [5.271841, 1.759593, 7.030634], [3.514965, 3.516327, 0.005775], [3.517683, 5.273203, 1.762865], [5.271841, 3.519044, 1.762865], [5.271841, 5.273203, 0.005775], [3.517197, 3.518558, 3.52183], [3.515647, 5.273203, 5.276475], [5.271841, 3.517008, 5.276475], [5.271841, 5.273203, 3.52028], [3.517197, 3.518558, 7.03112], [3.517683, 5.273203, 8.790085], [5.271841, 3.519044, 8.790085], [5.271841, 5.273203, 7.03267], [3.514965, 7.030079, 0.005775], [3.519651, 8.78289, 1.766789], [5.271841, 7.027362, 1.762865], [5.271841, 8.789528, 0.005775], [3.517197, 7.027848, 3.52183], [3.517683, 8.786813, 5.276475], [5.271841, 7.029398, 5.276475], [5.271841, 8.786813, 3.522317], [3.517197, 7.027848, 7.03112], [3.519651, 8.78289, 8.786162], [5.271841, 7.027362, 8.790085], [5.271841, 8.786813, 7.030634], [7.037237, 0.002503, 0.005775], [7.024032, 1.763517, 1.766789], [8.749796, 0.002503, 1.798521], [8.749796, 1.795249, 0.005775], [7.028718, 0.002503, 3.519599], [7.026, 1.759593, 5.276475], [8.788166, 0.002503, 5.276475], [8.781528, 1.763517, 3.524285], [7.028718, 0.002503, 7.033352], [7.024032, 1.763517, 8.786162], [8.749796, 0.002503, 8.754429], [8.781528, 1.763517, 7.028665], [7.028718, 3.516327, 0.005775], [7.026, 5.273203, 1.762865], [8.781528, 3.521013, 1.766789], [8.788166, 5.273203, 0.005775], [7.026486, 3.518558, 3.52183], [7.028036, 5.273203, 5.276475], [8.785452, 3.519044, 5.276475], [8.785452, 5.273203, 3.522317], [7.026486, 3.518558, 7.03112], [7.026, 5.273203, 8.790085], [8.781528, 3.521013, 8.786162], [8.785452, 5.273203, 7.030634], [7.028718, 7.030079, 0.005775], [7.024032, 8.78289, 1.766789], [8.781528, 7.025393, 1.766789], [8.749796, 8.751157, 0.005775], [7.026486, 7.027848, 3.52183], [7.026, 8.786813, 5.276475], [8.785452, 7.027362, 5.276475], [8.781528, 8.78289, 3.524285], [7.026486, 7.027848, 7.03112], [7.024032, 8.78289, 8.786162], [8.781528, 7.025393, 8.786162], [8.781528, 8.78289, 7.028665]]}, "relaxed_by_dft_angstrom": {"symbols": ["Zn", "Co", "Co", "Co", "Co", "Co", "Co", "Co", "Co", "Co", "Co", "Co", "Co", "Co", "Co", "Co", "Co", "Co", "Co", "Co", "Co", "Co", "Co", "Co", "Co", "Co", "Co", "Co", "Co", "Co", "Co", "Co", "Co", "Co", "Co", "Co", "Co", "Co", "Co", "Co", "Co", "Co", "Co", "Co", "Co", "Co", "Co", "Co", "Co", "Co", "Co", "Co", "Co", "Co", "Co", "Co", "Co", "Co", "Co", "Co", "Co", "Co", "Co", "Co", "Co", "Co", "Co", "Co", "Co", "Co", "Co", "Co", "Co", "Co", "Co", "Co", "Co", "Co", "Co", "Co", "Co", "Co", "Co", "Co", "Co", "Co", "Co", "Co", "Co", "Co", "Co", "Co", "Co", "Co", "Co", "Co", "Co", "Co", "Co", "Co", "Co", "Co", "Co", "Co", "Co", "Co", "Co", "Co"], "cell": [[10.5414, 0.0, 0.0], [0.0, 10.5414, 0.0], [0.0, 0.0, 10.5414]], "positions": [[0.001141, 0.002503, 0.005775], [0.001141, 1.784469, 1.787741], [1.783107, 0.002503, 1.787741], [1.783107, 1.784469, 0.005775], [0.001141, 0.002503, 3.513885], [0.001141, 1.757697, 5.276475], [1.756336, 0.002503, 5.276475], [1.76297, 1.764331, 3.524283], [0.001141, 0.002503, 7.039065], [0.001141, 1.784469, 8.76521], [1.783107, 0.002503, 8.76521], [1.76297, 1.764331, 7.028668], [0.001141, 3.510613, 0.005775], [0.001141, 5.273203, 1.760969], [1.76297, 3.52101, 1.767603], [1.756336, 5.273203, 0.005775], [0.001141, 3.516196, 3.519468], [0.001141, 5.273203, 5.276475], [1.758397, 3.518251, 5.276475], [1.758397, 5.273203, 3.521523], [0.001141, 3.516196, 7.033482], [0.001141, 5.273203, 8.791981], [1.76297, 3.52101, 8.785347], [1.758397, 5.273203, 7.031428], [0.001141, 7.035793, 0.005775], [0.001141, 8.761938, 1.787741], [1.76297, 7.025396, 1.767603], [1.783107, 8.761938, 0.005775], [0.001141, 7.03021, 3.519468], [0.001141, 8.788709, 5.276475], [1.758397, 7.028155, 5.276475], [1.76297, 8.782075, 3.524283], [0.001141, 7.03021, 7.033482], [0.001141, 8.761938, 8.76521], [1.76297, 7.025396, 8.785347], [1.76297, 8.782075, 7.028668], [3.509251, 0.002503, 0.005775], [3.519649, 1.764331, 1.767603], [5.271841, 0.002503, 1.760969], [5.271841, 1.757697, 0.005775], [3.514834, 0.002503, 3.519468], [3.516889, 1.759759, 5.276475], [5.271841, 0.002503, 5.276475], [5.271841, 1.759759, 3.521523], [3.514834, 0.002503, 7.033482], [3.519649, 1.764331, 8.785347], [5.271841, 0.002503, 8.791981], [5.271841, 1.759759, 7.031428], [3.514834, 3.516196, 0.005775], [3.516889, 5.273203, 1.763031], [5.271841, 3.518251, 1.763031], [5.271841, 5.273203, 0.005775], [3.516459, 3.51782, 3.521093], [3.515609, 5.273203, 5.276475], [5.271841, 3.516971, 5.276475], [5.271841, 5.273203, 3.520243], [3.516459, 3.51782, 7.031858], [3.516889, 5.273203, 8.789919], [5.271841, 3.518251, 8.789919], [5.271841, 5.273203, 7.032707], [3.514834, 7.03021, 0.005775], [3.519649, 8.782075, 1.767603], [5.271841, 7.028155, 1.763031], [5.271841, 8.788709, 0.005775], [3.516459, 7.028586, 3.521093], [3.516889, 8.786647, 5.276475], [5.271841, 7.029435, 5.276475], [5.271841, 8.786647, 3.521523], [3.516459, 7.028586, 7.031858], [3.519649, 8.782075, 8.785347], [5.271841, 7.028155, 8.789919], [5.271841, 8.786647, 7.031428], [7.034431, 0.002503, 0.005775], [7.024034, 1.764331, 1.767603], [8.760576, 0.002503, 1.787741], [8.760576, 1.784469, 0.005775], [7.028848, 0.002503, 3.519468], [7.026794, 1.759759, 5.276475], [8.787347, 0.002503, 5.276475], [8.780713, 1.764331, 3.524283], [7.028848, 0.002503, 7.033482], [7.024034, 1.764331, 8.785347], [8.760576, 0.002503, 8.76521], [8.780713, 1.764331, 7.028668], [7.028848, 3.516196, 0.005775], [7.026794, 5.273203, 1.763031], [8.780713, 3.52101, 1.767603], [8.787347, 5.273203, 0.005775], [7.027224, 3.51782, 3.521093], [7.028074, 5.273203, 5.276475], [8.785285, 3.518251, 5.276475], [8.785285, 5.273203, 3.521523], [7.027224, 3.51782, 7.031858], [7.026794, 5.273203, 8.789919], [8.780713, 3.52101, 8.785347], [8.785285, 5.273203, 7.031428], [7.028848, 7.03021, 0.005775], [7.024034, 8.782075, 1.767603], [8.780713, 7.025396, 1.767603], [8.760576, 8.761938, 0.005775], [7.027224, 7.028586, 3.521093], [7.026794, 8.786647, 5.276475], [8.785285, 7.028155, 5.276475], [8.780713, 8.782075, 3.524283], [7.027224, 7.028586, 7.031858], [7.024034, 8.782075, 8.785347], [8.780713, 7.025396, 8.785347], [8.780713, 8.782075, 7.028668]]}}, {"cell": "clean Σ5(210) tilt boundary", "dft_version": "0.2.0", "k_mesh": [5, 4, 2], "energy_eV": -451566.4246210194, "stress_GPa": [[1.6314, -0.0106, 0.0351], [-0.0106, 3.216, 0.0229], [0.0351, 0.0229, 0.1059]], "total_site_moment_bohr_magnetons": 171.86, "start_made_by": "relaxation in the learned potential PET-OMat", "start_angstrom": {"symbols": ["Co", "Co", "Co", "Co", "Co", "Co", "Co", "Co", "Co", "Co", "Co", "Co", "Co", "Co", "Co", "Co", "Co", "Co", "Co", "Co", "Co", "Co", "Co", "Co", "Co", "Co", "Co", "Co", "Co", "Co", "Co", "Co", "Co", "Co", "Co", "Co", "Co", "Co", "Co", "Co", "Co", "Co", "Co", "Co", "Co", "Co", "Co", "Co", "Co", "Co", "Co", "Co", "Co", "Co", "Co", "Co", "Co", "Co", "Co", "Co", "Co", "Co", "Co", "Co", "Co", "Co", "Co", "Co", "Co", "Co", "Co", "Co", "Co", "Co", "Co", "Co", "Co", "Co", "Co", "Co", "Co", "Co", "Co", "Co", "Co", "Co", "Co", "Co"], "cell": [[7.0276, 0.0, 0.0], [0.0, 7.857096, -0.0], [-1.7569, -0.78571, 17.805987]], "positions": [[1.753147, 3.133728, 14.070207], [3.510207, 4.693011, 14.590036], [1.753363, 6.259583, 15.442981], [1.753302, 3.944539, 16.295298], [3.510115, 5.486709, 17.005949], [5.267083, -0.78548, 17.817278], [1.753352, 1.585137, 0.82262], [3.510165, 3.127307, 1.533271], [3.510104, 0.812263, 2.385587], [1.75326, 2.378835, 3.238532], [3.510319, 3.938118, 3.758361], [1.752694, 5.520577, 12.975297], [1.753119, 3.137698, 11.877654], [3.509909, 4.696283, 11.354159], [3.509965, 2.325697, 10.513047], [1.753144, 3.947771, 9.649158], [1.753283, 1.571649, 8.914284], [3.510322, 3.124075, 8.17941], [1.753502, 4.74615, 7.315522], [1.753558, 2.375563, 6.474409], [3.510348, 3.934149, 5.950914], [3.510773, 1.551269, 4.853271], [3.510047, 7.062276, 14.070207], [5.267107, 0.764463, 14.590036], [3.510263, 2.331036, 15.442981], [3.510202, 0.015991, 16.295298], [5.267015, 1.558161, 17.005949], [-0.003617, 3.143068, 17.817278], [3.510252, 5.513685, 0.82262], [5.267065, 7.055855, 1.533271], [5.267004, 4.740811, 2.385587], [3.51016, 6.307383, 3.238532], [5.267219, 0.00957, 3.758361], [3.509594, 1.59203, 12.975297], [3.510019, 7.066245, 11.877654], [5.266809, 0.767735, 11.354159], [5.266865, 6.254244, 10.513047], [3.510044, 0.019223, 9.649158], [3.510183, 5.500197, 8.914284], [5.267222, 7.052623, 8.17941], [3.510402, 0.817602, 7.315522], [3.510458, 6.304111, 6.474409], [5.267248, 0.005601, 5.950914], [5.267673, 5.479817, 4.853271], [5.266947, 3.133728, 14.070207], [-0.003593, 4.693011, 14.590036], [5.267163, 6.259583, 15.442981], [5.267102, 3.944539, 16.295298], [-0.003685, 5.486709, 17.005949], [1.753283, -0.78548, 17.817278], [5.267152, 1.585137, 0.82262], [-0.003635, 3.127307, 1.533271], [-0.003696, 0.812263, 2.385587], [5.26706, 2.378835, 3.238532], [-0.003481, 3.938118, 3.758361], [5.266494, 5.520577, 12.975297], [5.266919, 3.137698, 11.877654], [-0.003891, 4.696283, 11.354159], [-0.003835, 2.325697, 10.513047], [5.266944, 3.947771, 9.649158], [5.267083, 1.571649, 8.914284], [-0.003478, 3.124075, 8.17941], [5.267302, 4.74615, 7.315522], [5.267358, 2.375563, 6.474409], [-0.003452, 3.934149, 5.950914], [-0.003027, 1.551269, 4.853271], [-0.003753, 7.062276, 14.070207], [1.753307, 0.764463, 14.590036], [-0.003537, 2.331036, 15.442981], [-0.003598, 0.015991, 16.295298], [1.753215, 1.558161, 17.005949], [3.510183, 3.143068, 17.817278], [-0.003548, 5.513685, 0.82262], [1.753265, 7.055855, 1.533271], [1.753204, 4.740811, 2.385587], [-0.00364, 6.307383, 3.238532], [1.753419, 0.00957, 3.758361], [-0.004206, 1.59203, 12.975297], [-0.003781, 7.066245, 11.877654], [1.753009, 0.767735, 11.354159], [1.753065, 6.254244, 10.513047], [-0.003756, 0.019223, 9.649158], [-0.003617, 5.500197, 8.914284], [1.753422, 7.052623, 8.17941], [-0.003398, 0.817602, 7.315522], [-0.003342, 6.304111, 6.474409], [1.753448, 0.005601, 5.950914], [1.753873, 5.479817, 4.853271]]}, "relaxed_by_dft_angstrom": {"symbols": ["Co", "Co", "Co", "Co", "Co", "Co", "Co", "Co", "Co", "Co", "Co", "Co", "Co", "Co", "Co", "Co", "Co", "Co", "Co", "Co", "Co", "Co", "Co", "Co", "Co", "Co", "Co", "Co", "Co", "Co", "Co", "Co", "Co", "Co", "Co", "Co", "Co", "Co", "Co", "Co", "Co", "Co", "Co", "Co", "Co", "Co", "Co", "Co", "Co", "Co", "Co", "Co", "Co", "Co", "Co", "Co", "Co", "Co", "Co", "Co", "Co", "Co", "Co", "Co", "Co", "Co", "Co", "Co", "Co", "Co", "Co", "Co", "Co", "Co", "Co", "Co", "Co", "Co", "Co", "Co", "Co", "Co", "Co", "Co", "Co", "Co", "Co", "Co"], "cell": [[7.0276, 0.0, 0.0], [0.0, 7.857096, 0.0], [-1.7569, -0.78571, 17.805987]], "positions": [[1.753403, 3.126752, 14.063715], [3.510309, 4.68473, 14.605615], [1.753304, 6.254845, 15.459917], [1.75337, 3.94184, 16.287407], [3.510266, 5.491234, 17.007361], [5.267083, -0.78548, 17.817278], [1.753201, 1.580612, 0.821207], [3.510097, 3.130007, 1.541161], [3.510163, 0.817001, 2.368651], [1.753158, 2.387116, 3.222953], [3.510063, 3.945094, 3.764853], [1.753025, 5.52484, 12.976732], [1.752983, 3.131037, 11.879602], [3.509924, 4.687573, 11.351225], [3.509956, 2.321942, 10.498071], [1.753191, 3.946679, 9.653115], [1.753283, 1.571649, 8.914284], [3.510276, 3.125167, 8.175454], [1.753511, 4.749904, 7.330497], [1.753543, 2.384273, 6.477343], [3.510484, 3.940809, 5.948966], [3.510442, 1.547006, 4.851836], [3.510303, 7.0553, 14.063715], [5.267209, 0.756182, 14.605615], [3.510204, 2.326297, 15.459917], [3.51027, 0.013292, 16.287407], [5.267166, 1.562686, 17.007361], [-0.003617, 3.143068, 17.817278], [3.510101, 5.50916, 0.821207], [5.266997, 7.058555, 1.541161], [5.267063, 4.745549, 2.368651], [3.510058, 6.315664, 3.222953], [5.266963, 0.016546, 3.764853], [3.509925, 1.596292, 12.976732], [3.509883, 7.059585, 11.879602], [5.266824, 0.759025, 11.351225], [5.266856, 6.25049, 10.498071], [3.510091, 0.018131, 9.653115], [3.510183, 5.500197, 8.914284], [5.267176, 7.053715, 8.175454], [3.510411, 0.821356, 7.330497], [3.510443, 6.312821, 6.477343], [5.267384, 0.012261, 5.948966], [5.267342, 5.475554, 4.851836], [5.267203, 3.126752, 14.063715], [-0.003491, 4.68473, 14.605615], [5.267104, 6.254845, 15.459917], [5.26717, 3.94184, 16.287407], [-0.003534, 5.491234, 17.007361], [1.753283, -0.78548, 17.817278], [5.267001, 1.580612, 0.821207], [-0.003703, 3.130007, 1.541161], [-0.003637, 0.817001, 2.368651], [5.266958, 2.387116, 3.222953], [-0.003737, 3.945094, 3.764853], [5.266825, 5.52484, 12.976732], [5.266783, 3.131037, 11.879602], [-0.003876, 4.687573, 11.351225], [-0.003844, 2.321942, 10.498071], [5.266991, 3.946679, 9.653115], [5.267083, 1.571649, 8.914284], [-0.003524, 3.125167, 8.175454], [5.267311, 4.749904, 7.330497], [5.267343, 2.384273, 6.477343], [-0.003316, 3.940809, 5.948966], [-0.003358, 1.547006, 4.851836], [-0.003497, 7.0553, 14.063715], [1.753409, 0.756182, 14.605615], [-0.003596, 2.326297, 15.459917], [-0.00353, 0.013292, 16.287407], [1.753366, 1.562686, 17.007361], [3.510183, 3.143068, 17.817278], [-0.003699, 5.50916, 0.821207], [1.753197, 7.058555, 1.541161], [1.753263, 4.745549, 2.368651], [-0.003742, 6.315664, 3.222953], [1.753163, 0.016546, 3.764853], [-0.003875, 1.596292, 12.976732], [-0.003917, 7.059585, 11.879602], [1.753024, 0.759025, 11.351225], [1.753056, 6.25049, 10.498071], [-0.003709, 0.018131, 9.653115], [-0.003617, 5.500197, 8.914284], [1.753376, 7.053715, 8.175454], [-0.003389, 0.821356, 7.330497], [-0.003357, 6.312821, 6.477343], [1.753584, 0.012261, 5.948966], [1.753542, 5.475554, 4.851836]]}}, {"cell": "Σ5(210) tilt boundary with one Zn", "site": "in place of one Co, 0.0 Å from site 3, 12 neighbours at 2.59–2.64 Å and the next at 3.49", "energy_from_the_grain_eV": -0.401, "dft_version": "0.2.0", "k_mesh": [5, 4, 2], "energy_eV": -449760.72028198635, "stress_GPa": [[1.0752, -0.011, 0.0296], [-0.011, 2.8025, 0.0081], [0.0296, 0.0081, -0.4368]], "total_site_moment_bohr_magnetons": 169.35, "start_made_by": "relaxation in the learned potential PET-OMat", "start_angstrom": {"symbols": ["Co", "Co", "Co", "Co", "Co", "Co", "Co", "Co", "Co", "Co", "Co", "Co", "Co", "Co", "Co", "Co", "Co", "Co", "Co", "Co", "Co", "Co", "Co", "Co", "Co", "Co", "Co", "Co", "Co", "Co", "Co", "Co", "Co", "Co", "Co", "Co", "Co", "Co", "Co", "Co", "Co", "Co", "Co", "Co", "Co", "Co", "Co", "Co", "Co", "Co", "Co", "Co", "Co", "Co", "Co", "Co", "Co", "Co", "Co", "Co", "Co", "Co", "Co", "Co", "Co", "Co", "Co", "Co", "Co", "Co", "Co", "Co", "Co", "Co", "Co", "Co", "Co", "Zn", "Co", "Co", "Co", "Co", "Co", "Co", "Co", "Co", "Co", "Co"], "cell": [[7.0276, 0.0, 0.0], [0.0, 7.857096, 0.0], [-1.7569, -0.78571, 17.805987]], "positions": [[1.772368, 3.136247, 14.07405], [3.509647, 4.683566, 14.625199], [1.755502, 6.251079, 15.476851], [1.755018, 3.944076, 16.307383], [3.509901, 5.492152, 17.02526], [5.271388, -0.788188, 17.831788], [1.752982, 1.580419, 0.831933], [3.508576, 3.131671, 1.555798], [3.509636, 0.820007, 2.377787], [1.752417, 2.391372, 3.233388], [3.510973, 3.95064, 3.771567], [1.758377, 5.519913, 12.981989], [1.771992, 3.142091, 11.882713], [3.509318, 4.690896, 11.342889], [3.510296, 2.335911, 10.483533], [1.755617, 3.954233, 9.646897], [1.756076, 1.579283, 8.900183], [3.51058, 3.132619, 8.1678], [1.751652, 4.75532, 7.330388], [1.753217, 2.393601, 6.468387], [3.511255, 3.951457, 5.951198], [3.510758, 1.551707, 4.854189], [3.510613, 7.044876, 14.06768], [5.2311, 0.748786, 14.675048], [3.509987, 2.33547, 15.487608], [3.509876, 0.012264, 16.296955], [5.264564, 1.562915, 17.029948], [-0.004007, 3.140374, 17.827396], [3.507891, 5.509128, 0.834752], [5.266407, 7.060296, 1.550885], [5.266461, 4.7496, 2.37938], [3.510502, 6.320978, 3.23446], [5.267177, 0.021859, 3.770873], [3.509236, 1.580956, 12.98022], [3.509923, 7.055466, 11.886377], [5.233886, 0.756618, 11.289994], [5.264059, 6.25261, 10.493557], [3.510567, 0.023812, 9.653038], [3.510229, 5.508778, 8.906819], [5.273327, 7.05682, 8.172644], [3.510559, 0.825753, 7.329292], [3.509872, 6.32106, 6.477358], [5.268291, 0.019569, 5.952257], [5.267882, 5.483398, 4.856131], [5.247933, 3.136926, 14.073824], [-0.003679, 4.685411, 14.618053], [5.26477, 6.250954, 15.477129], [5.265098, 3.944209, 16.307307], [-0.003641, 5.491175, 17.019214], [1.748432, -0.787839, 17.831815], [5.26667, 1.578816, 0.833782], [-0.002779, 3.131592, 1.555961], [-0.003428, 0.819828, 2.377173], [5.266911, 2.391182, 3.231895], [-0.004832, 3.952096, 3.771071], [5.261221, 5.519466, 12.98195], [5.248252, 3.143002, 11.882649], [-0.003723, 4.691326, 11.35065], [-0.004146, 2.348361, 10.464625], [5.264987, 3.954892, 9.646902], [5.264803, 1.579218, 8.900984], [-0.003216, 3.130603, 8.176444], [5.269275, 4.755743, 7.330328], [5.267051, 2.392925, 6.469361], [-0.003398, 3.947318, 5.949502], [-0.003449, 1.551364, 4.853979], [-0.003609, 7.023938, 14.075321], [1.789462, 0.748463, 14.675797], [-0.003895, 2.348491, 15.50676], [-0.003695, 0.015295, 16.293912], [1.755495, 1.563014, 17.030112], [3.509869, 3.143989, 17.837819], [-0.002128, 5.509039, 0.834912], [1.753035, 7.060048, 1.551044], [1.753256, 4.750581, 2.383534], [-0.004864, 6.321349, 3.232727], [1.75302, 0.020635, 3.770992], [-0.003208, 1.580933, 12.983269], [-0.003096, 7.029809, 11.879349], [1.785628, 0.756976, 11.287745], [1.756296, 6.252373, 10.4929], [-0.003541, 0.026392, 9.657804], [-0.00323, 5.506391, 8.915381], [1.747886, 7.057044, 8.172439], [-0.003222, 0.828542, 7.330812], [-0.003248, 6.319723, 6.4792], [1.753456, 0.020247, 5.95222], [1.753145, 5.482149, 4.85572]]}, "relaxed_by_dft_angstrom": {"symbols": ["Co", "Co", "Co", "Co", "Co", "Co", "Co", "Co", "Co", "Co", "Co", "Co", "Co", "Co", "Co", "Co", "Co", "Co", "Co", "Co", "Co", "Co", "Co", "Co", "Co", "Co", "Co", "Co", "Co", "Co", "Co", "Co", "Co", "Co", "Co", "Co", "Co", "Co", "Co", "Co", "Co", "Co", "Co", "Co", "Co", "Co", "Co", "Co", "Co", "Co", "Co", "Co", "Co", "Co", "Co", "Co", "Co", "Co", "Co", "Co", "Co", "Co", "Co", "Co", "Co", "Co", "Co", "Co", "Co", "Co", "Co", "Co", "Co", "Co", "Co", "Co", "Co", "Zn", "Co", "Co", "Co", "Co", "Co", "Co", "Co", "Co", "Co", "Co"], "cell": [[7.0276, 0.0, 0.0], [0.0, 7.857096, 0.0], [-1.7569, -0.78571, 17.805987]], "positions": [[1.7825, 3.140704, 14.075239], [3.510377, 4.694404, 14.637071], [1.749713, 6.248714, 15.473576], [1.750834, 3.939712, 16.307788], [3.51004, 5.489387, 17.020081], [5.268935, -0.787431, 17.831557], [1.753198, 1.584153, 0.830928], [3.508059, 3.13186, 1.549996], [3.509615, 0.820337, 2.380739], [1.752842, 2.390748, 3.239032], [3.510082, 3.945751, 3.769786], [1.758827, 5.520268, 12.981835], [1.777225, 3.149896, 11.884659], [3.509902, 4.702271, 11.32822], [3.509951, 2.338527, 10.484198], [1.751877, 3.949632, 9.646366], [1.757216, 1.575351, 8.908476], [3.510326, 3.132319, 8.169824], [1.754579, 4.755441, 7.331031], [1.753973, 2.391014, 6.475252], [3.509982, 3.948325, 5.94894], [3.510253, 1.546925, 4.853328], [3.510211, 7.046474, 14.069511], [5.241117, 0.744377, 14.653229], [3.510084, 2.335005, 15.488453], [3.510079, 0.006722, 16.305049], [5.264142, 1.558128, 17.025106], [-0.003746, 3.140042, 17.831105], [3.508965, 5.51097, 0.834113], [5.266691, 7.059015, 1.552028], [5.267218, 4.75093, 2.383789], [3.511517, 6.319192, 3.239227], [5.267274, 0.020108, 3.76868], [3.50999, 1.590917, 12.982585], [3.509949, 7.056172, 11.886113], [5.241554, 0.754932, 11.309455], [5.270364, 6.251226, 10.496942], [3.510197, 0.020633, 9.645989], [3.510267, 5.507002, 8.912601], [5.269571, 7.058526, 8.172906], [3.510519, 0.826133, 7.329111], [3.509917, 6.320381, 6.463125], [5.270186, 0.018712, 5.950608], [5.268137, 5.478817, 4.854939], [5.237716, 3.140585, 14.07505], [-0.003641, 4.686386, 14.615531], [5.270412, 6.248733, 15.47373], [5.269456, 3.939531, 16.307608], [-0.003635, 5.488583, 17.02158], [1.751224, -0.787363, 17.831475], [5.266834, 1.582269, 0.831672], [-0.001845, 3.132357, 1.55062], [-0.003496, 0.820457, 2.380142], [5.267044, 2.391391, 3.236894], [-0.003888, 3.946038, 3.771658], [5.261177, 5.520189, 12.98159], [5.242549, 3.149926, 11.884426], [-0.003723, 4.69777, 11.34626], [-0.003695, 2.334532, 10.48791], [5.268306, 3.949764, 9.646233], [5.263297, 1.575528, 8.908053], [-0.003541, 3.128823, 8.175048], [5.266157, 4.755431, 7.330057], [5.267153, 2.39124, 6.474104], [-0.002919, 3.948661, 5.951753], [-0.003304, 1.550089, 4.852006], [-0.003814, 7.050027, 14.075882], [1.779084, 0.744193, 14.652771], [-0.00374, 2.333369, 15.478896], [-0.003724, 0.007127, 16.308318], [1.755843, 1.558077, 17.024741], [3.51008, 3.144546, 17.835984], [-0.002662, 5.510943, 0.833735], [1.7533, 7.059953, 1.55046], [1.7529, 4.750906, 2.382025], [-0.005381, 6.319571, 3.237376], [1.752634, 0.017928, 3.768551], [-0.003918, 1.602536, 12.985802], [-0.003858, 7.059487, 11.881536], [1.778636, 0.754449, 11.310103], [1.749631, 6.25127, 10.496854], [-0.003678, 0.017069, 9.641961], [-0.003657, 5.503948, 8.911152], [1.751038, 7.058647, 8.172702], [-0.003398, 0.82998, 7.33367], [-0.002827, 6.319621, 6.475362], [1.750687, 0.019912, 5.950417], [1.752553, 5.478245, 4.853921]]}}, {"cell": "Σ5(210) tilt boundary with one Zn", "site": "in place of one Co, 0.1 Å from site 2, 11 neighbours at 2.44–2.68 Å and the next at 3.23", "energy_from_the_grain_eV": -0.181, "dft_version": "0.2.0", "k_mesh": [5, 4, 2], "energy_eV": -449760.5019384076, "stress_GPa": [[1.1396, -0.0108, 0.0308], [-0.0108, 2.761, -0.06], [0.0308, -0.06, -0.2993]], "total_site_moment_bohr_magnetons": 169.33, "start_made_by": "relaxation in the learned potential PET-OMat", "start_angstrom": {"symbols": ["Co", "Co", "Co", "Co", "Co", "Co", "Co", "Co", "Co", "Co", "Co", "Co", "Co", "Co", "Co", "Co", "Co", "Co", "Co", "Co", "Co", "Co", "Co", "Co", "Co", "Co", "Co", "Co", "Co", "Co", "Co", "Co", "Co", "Co", "Co", "Co", "Co", "Co", "Co", "Co", "Co", "Co", "Co", "Co", "Co", "Co", "Co", "Co", "Co", "Co", "Co", "Co", "Co", "Co", "Co", "Co", "Co", "Zn", "Co", "Co", "Co", "Co", "Co", "Co", "Co", "Co", "Co", "Co", "Co", "Co", "Co", "Co", "Co", "Co", "Co", "Co", "Co", "Co", "Co", "Co", "Co", "Co", "Co", "Co", "Co", "Co", "Co", "Co"], "cell": [[7.0276, 0.0, 0.0], [0.0, 7.857096, 0.0], [-1.7569, -0.78571, 17.805987]], "positions": [[1.748242, 3.138888, 14.065592], [3.509763, 4.686352, 14.638167], [1.7561, 6.262638, 15.490062], [1.754223, 3.941027, 16.302238], [3.509599, 5.493981, 17.02703], [5.266469, -0.781274, 17.834046], [1.752909, 1.583892, 0.831286], [3.509644, 3.131538, 1.547344], [3.509787, 0.821175, 2.379053], [1.753384, 2.391861, 3.230847], [3.509693, 3.952512, 3.764753], [1.790985, 5.555336, 13.022033], [1.798962, 3.086035, 11.881813], [3.508706, 4.694809, 11.339781], [3.510174, 2.308452, 10.476221], [1.774255, 3.940651, 9.644374], [1.749754, 1.572918, 8.906577], [3.510362, 3.130831, 8.176862], [1.762702, 4.753675, 7.320373], [1.750511, 2.388677, 6.474811], [3.511445, 3.936135, 5.943806], [3.510826, 1.549117, 4.855474], [3.510469, 7.060426, 14.084162], [5.274178, 0.758183, 14.616221], [3.509973, 2.327332, 15.459734], [3.509866, 0.019498, 16.301884], [5.266593, 1.564964, 17.015343], [-0.004263, 3.143187, 17.826051], [3.509731, 5.510973, 0.832497], [5.265709, 7.062055, 1.552969], [5.268229, 4.748339, 2.373729], [3.50983, 6.320838, 3.235956], [5.268722, 0.021703, 3.770978], [3.509981, 1.582454, 12.975012], [3.509781, 7.058235, 11.892363], [5.256315, 0.751931, 11.336459], [5.251141, 6.274964, 10.488107], [3.510529, 0.005478, 9.652251], [3.510412, 5.503743, 8.901213], [5.261825, 7.056328, 8.169388], [3.510777, 0.82637, 7.330753], [3.510263, 6.319251, 6.458884], [5.271197, 0.019238, 5.950877], [5.273245, 5.478357, 4.852033], [5.272317, 3.138571, 14.065399], [-0.003768, 4.692998, 14.656013], [5.263988, 6.262447, 15.490744], [5.265704, 3.941062, 16.301156], [-0.003377, 5.493935, 17.025537], [1.753147, -0.780948, 17.833912], [5.26671, 1.584098, 0.833486], [-0.00395, 3.133024, 1.549413], [-0.003574, 0.822034, 2.378167], [5.265967, 2.392582, 3.231629], [-0.003668, 3.94841, 3.772414], [5.228269, 5.555391, 13.022774], [5.22118, 3.087098, 11.881449], [-0.003987, 4.684354, 11.398104], [-0.003925, 2.2903, 10.509531], [5.246721, 3.941053, 9.644188], [5.271359, 1.573302, 8.906807], [-0.002962, 3.134269, 8.190704], [5.258699, 4.753857, 7.320471], [5.270144, 2.388232, 6.475891], [-0.003053, 3.942627, 5.956856], [-0.003268, 1.553396, 4.855556], [-0.003676, 7.041195, 14.081757], [1.74574, 0.758197, 14.615637], [-0.003718, 2.32927, 15.465984], [-0.004005, 0.016765, 16.299241], [1.753318, 1.564685, 17.014518], [3.5099, 3.141834, 17.825109], [-0.004069, 5.511432, 0.829838], [1.753608, 7.062239, 1.553285], [1.751433, 4.748719, 2.374051], [-0.00412, 6.319057, 3.225433], [1.751506, 0.021348, 3.771144], [-0.003869, 1.58798, 12.978439], [-0.003096, 7.118556, 11.901131], [1.762804, 0.751981, 11.335053], [1.768759, 6.274838, 10.48721], [-0.003429, 0.016577, 9.645253], [-0.003059, 5.515991, 8.855249], [1.7595, 7.056637, 8.168962], [-0.003011, 0.827673, 7.33286], [-0.003248, 6.317304, 6.485256], [1.751009, 0.019775, 5.95089], [1.747908, 5.478218, 4.852309]]}, "relaxed_by_dft_angstrom": {"symbols": ["Co", "Co", "Co", "Co", "Co", "Co", "Co", "Co", "Co", "Co", "Co", "Co", "Co", "Co", "Co", "Co", "Co", "Co", "Co", "Co", "Co", "Co", "Co", "Co", "Co", "Co", "Co", "Co", "Co", "Co", "Co", "Co", "Co", "Co", "Co", "Co", "Co", "Co", "Co", "Co", "Co", "Co", "Co", "Co", "Co", "Co", "Co", "Co", "Co", "Co", "Co", "Co", "Co", "Co", "Co", "Co", "Co", "Zn", "Co", "Co", "Co", "Co", "Co", "Co", "Co", "Co", "Co", "Co", "Co", "Co", "Co", "Co", "Co", "Co", "Co", "Co", "Co", "Co", "Co", "Co", "Co", "Co", "Co", "Co", "Co", "Co", "Co", "Co"], "cell": [[7.0276, 0.0, 0.0], [0.0, 7.857096, 0.0], [-1.7569, -0.78571, 17.805987]], "positions": [[1.747413, 3.137227, 14.068698], [3.510443, 4.691781, 14.639526], [1.757631, 6.262909, 15.475803], [1.753863, 3.942891, 16.302041], [3.510151, 5.493539, 17.02379], [5.267061, -0.779897, 17.831281], [1.753196, 1.586518, 0.829478], [3.510178, 3.134685, 1.544384], [3.509885, 0.823105, 2.378358], [1.755035, 2.392436, 3.23303], [3.509871, 3.94812, 3.766363], [1.813687, 5.544836, 13.010213], [1.812475, 3.103789, 11.879545], [3.509948, 4.694661, 11.334398], [3.509918, 2.29553, 10.46988], [1.767181, 3.937721, 9.641759], [1.751718, 1.56541, 8.911557], [3.510282, 3.130239, 8.174141], [1.761477, 4.755632, 7.315676], [1.751682, 2.383947, 6.48328], [3.510382, 3.941554, 5.945638], [3.510154, 1.543418, 4.854448], [3.510249, 7.081845, 14.084364], [5.283345, 0.762342, 14.606701], [3.510123, 2.325321, 15.454966], [3.510343, 0.019643, 16.307394], [5.267096, 1.56402, 17.015787], [-0.003834, 3.147034, 17.82731], [3.509541, 5.515438, 0.830667], [5.266481, 7.063783, 1.549668], [5.267344, 4.750988, 2.376535], [3.510034, 6.321436, 3.237724], [5.268628, 0.021478, 3.768561], [3.50986, 1.588506, 12.987819], [3.50967, 7.051565, 11.888562], [5.250418, 0.752122, 11.348709], [5.258776, 6.257842, 10.491564], [3.510235, 0.005784, 9.655349], [3.510078, 5.50245, 8.891972], [5.25978, 7.057239, 8.170022], [3.510425, 0.822234, 7.332494], [3.510551, 6.321467, 6.45933], [5.276491, 0.014758, 5.949252], [5.275293, 5.476838, 4.852469], [5.273025, 3.137094, 14.068383], [-0.003653, 4.693544, 14.650655], [5.262609, 6.262978, 15.475727], [5.266446, 3.942683, 16.301627], [-0.003779, 5.494642, 17.020154], [1.753148, -0.7801, 17.830789], [5.266962, 1.587198, 0.831941], [-0.003978, 3.134961, 1.545855], [-0.003672, 0.824616, 2.379445], [5.26483, 2.392608, 3.233425], [-0.003759, 3.946507, 3.769309], [5.206297, 5.545174, 13.009749], [5.20728, 3.10399, 11.879288], [-0.003746, 4.675251, 11.423772], [-0.0037, 2.300027, 10.518945], [5.252965, 3.937905, 9.641651], [5.268631, 1.565474, 8.911419], [-0.003545, 3.130695, 8.186708], [5.259271, 4.755727, 7.315637], [5.269261, 2.384035, 6.482727], [-0.003372, 3.942573, 5.955763], [-0.003229, 1.560216, 4.855525], [-0.003598, 7.041282, 14.073255], [1.737179, 0.762117, 14.60665], [-0.003601, 2.334544, 15.47029], [-0.003726, 0.016059, 16.298947], [1.75318, 1.563728, 17.015226], [3.510261, 3.143863, 17.824661], [-0.003266, 5.515463, 0.829166], [1.753592, 7.06351, 1.549848], [1.752667, 4.751537, 2.37804], [-0.003942, 6.321796, 3.229565], [1.751269, 0.020993, 3.768667], [-0.003858, 1.610102, 12.98113], [-0.004102, 7.106352, 11.895578], [1.769441, 0.752037, 11.348614], [1.761088, 6.258126, 10.491531], [-0.00372, 0.016379, 9.648242], [-0.003562, 5.505322, 8.880251], [1.760791, 7.057238, 8.170004], [-0.003499, 0.826165, 7.337233], [-0.003344, 6.315077, 6.490058], [1.744357, 0.014801, 5.949363], [1.745398, 5.476961, 4.852904]]}}, {"cell": "Σ5(210) tilt boundary with one Zn", "site": "in place of one Co, 0.1 Å from site 2, 11 neighbours at 2.45–2.66 Å and the next at 3.21", "energy_from_the_grain_eV": -0.157, "dft_version": "0.2.0", "k_mesh": [5, 4, 2], "energy_eV": -449760.4769122069, "stress_GPa": [[1.1797, -0.0107, 0.0301], [-0.0107, 2.7705, 0.0874], [0.0301, 0.0874, -0.3828]], "total_site_moment_bohr_magnetons": 169.38, "start_made_by": "relaxation in the learned potential PET-OMat", "start_angstrom": {"symbols": ["Co", "Co", "Co", "Co", "Co", "Co", "Co", "Co", "Co", "Co", "Co", "Co", "Co", "Co", "Co", "Co", "Co", "Co", "Co", "Co", "Co", "Co", "Co", "Zn", "Co", "Co", "Co", "Co", "Co", "Co", "Co", "Co", "Co", "Co", "Co", "Co", "Co", "Co", "Co", "Co", "Co", "Co", "Co", "Co", "Co", "Co", "Co", "Co", "Co", "Co", "Co", "Co", "Co", "Co", "Co", "Co", "Co", "Co", "Co", "Co", "Co", "Co", "Co", "Co", "Co", "Co", "Co", "Co", "Co", "Co", "Co", "Co", "Co", "Co", "Co", "Co", "Co", "Co", "Co", "Co", "Co", "Co", "Co", "Co", "Co", "Co", "Co", "Co"], "cell": [[7.0276, 0.0, 0.0], [0.0, 7.857096, 0.0], [-1.7569, -0.78571, 17.805987]], "positions": [[1.752803, 3.122135, 14.065176], [3.499394, 4.672572, 14.633343], [1.753413, 6.234077, 15.498629], [1.75325, 3.919409, 16.303552], [3.515775, 5.484635, 17.02777], [5.266721, -0.788806, 17.81692], [1.756892, 1.574788, 0.840642], [3.50989, 3.126605, 1.55716], [3.509982, 0.812639, 2.382104], [1.751543, 2.386508, 3.232808], [3.509691, 3.946445, 3.773586], [1.752437, 5.509119, 12.989456], [1.753093, 3.14141, 11.872254], [3.516968, 4.69519, 11.351124], [3.506977, 2.337296, 10.479907], [1.753516, 3.960248, 9.651273], [1.753543, 1.585135, 8.90377], [3.510607, 3.139252, 8.170755], [1.753871, 4.763255, 7.33275], [1.75302, 2.398235, 6.471382], [3.511165, 3.955358, 5.953343], [3.510294, 1.552266, 4.856304], [3.460136, 7.005268, 14.073554], [5.266656, 0.747122, 14.549803], [3.496665, 2.341454, 15.481356], [3.491794, -0.000693, 16.307972], [5.266937, 1.567052, 17.065714], [-0.000698, 3.138204, 17.836425], [3.509821, 5.507184, 0.833028], [5.271403, 7.053931, 1.554975], [5.26757, 4.742835, 2.381352], [3.509856, 6.31549, 3.230208], [5.267446, 0.016961, 3.774536], [3.467054, 1.628282, 12.938503], [3.514458, 7.07595, 11.890314], [5.266264, 0.773408, 11.311576], [5.266912, 6.261713, 10.504711], [3.509704, 0.026424, 9.65091], [3.510307, 5.511637, 8.918925], [5.267499, 7.06312, 8.179538], [3.511139, 0.833986, 7.332661], [3.510354, 6.325249, 6.481149], [5.267479, 0.023182, 5.956228], [5.266647, 5.483, 4.858473], [5.26747, 3.184161, 14.054381], [0.006634, 4.672331, 14.635237], [5.26647, 6.220187, 15.457269], [5.266732, 3.933914, 16.307375], [-0.009311, 5.484474, 17.027569], [1.753092, -0.789767, 17.8286], [5.262911, 1.574549, 0.84103], [-0.003852, 3.124949, 1.550537], [-0.003592, 0.812423, 2.376979], [5.267934, 2.387052, 3.233941], [-0.00346, 3.944973, 3.776045], [5.267449, 5.516373, 12.985461], [5.267679, 3.121305, 11.873849], [-0.011338, 4.695559, 11.349746], [-0.000524, 2.336911, 10.479546], [5.267095, 3.958666, 9.654446], [5.267329, 1.584993, 8.907351], [-0.003496, 3.139017, 8.170696], [5.267132, 4.762904, 7.33432], [5.267227, 2.397994, 6.470321], [-0.0032, 3.956912, 5.954176], [-0.002799, 1.550909, 4.856187], [0.046977, 7.005088, 14.073911], [1.753004, 0.758661, 14.628929], [0.00918, 2.340732, 15.481678], [0.014147, -0.001047, 16.308227], [1.75305, 1.555747, 17.028773], [3.506566, 3.137766, 17.836404], [-0.003998, 5.504263, 0.834036], [1.748212, 7.054239, 1.554909], [1.752254, 4.743027, 2.381025], [-0.004015, 6.315043, 3.232341], [1.75295, 0.016549, 3.775248], [0.039195, 1.627803, 12.938509], [-0.00798, 7.076251, 11.890545], [1.7528, 0.766631, 11.324014], [1.753105, 6.259042, 10.509703], [-0.002892, 0.02628, 9.651029], [-0.003392, 5.511585, 8.918211], [1.753624, 7.062126, 8.180953], [-0.003616, 0.833941, 7.332768], [-0.003827, 6.325802, 6.480146], [1.754314, 0.02331, 5.957493], [1.754372, 5.483307, 4.858374]]}, "relaxed_by_dft_angstrom": {"symbols": ["Co", "Co", "Co", "Co", "Co", "Co", "Co", "Co", "Co", "Co", "Co", "Co", "Co", "Co", "Co", "Co", "Co", "Co", "Co", "Co", "Co", "Co", "Co", "Zn", "Co", "Co", "Co", "Co", "Co", "Co", "Co", "Co", "Co", "Co", "Co", "Co", "Co", "Co", "Co", "Co", "Co", "Co", "Co", "Co", "Co", "Co", "Co", "Co", "Co", "Co", "Co", "Co", "Co", "Co", "Co", "Co", "Co", "Co", "Co", "Co", "Co", "Co", "Co", "Co", "Co", "Co", "Co", "Co", "Co", "Co", "Co", "Co", "Co", "Co", "Co", "Co", "Co", "Co", "Co", "Co", "Co", "Co", "Co", "Co", "Co", "Co", "Co", "Co"], "cell": [[7.0276, 0.0, 0.0], [0.0, 7.857096, 0.0], [-1.7569, -0.78571, 17.805987]], "positions": [[1.75318, 3.121733, 14.070336], [3.49656, 4.672278, 14.62294], [1.753252, 6.224596, 15.506061], [1.753262, 3.921327, 16.301823], [3.514746, 5.47648, 17.025367], [5.267071, -0.792736, 17.82152], [1.757221, 1.576358, 0.841582], [3.510113, 3.126732, 1.555171], [3.509821, 0.813572, 2.384178], [1.750465, 2.3849, 3.23125], [3.509655, 3.941313, 3.772581], [1.75288, 5.516671, 12.980712], [1.75299, 3.161325, 11.87261], [3.526186, 4.702385, 11.357619], [3.505327, 2.3392, 10.490432], [1.753089, 3.960899, 9.648349], [1.753109, 1.58434, 8.906739], [3.510631, 3.139552, 8.172747], [1.753479, 4.764364, 7.331631], [1.753196, 2.398039, 6.472814], [3.511645, 3.95492, 5.953578], [3.510142, 1.551409, 4.857509], [3.44552, 7.018621, 14.076037], [5.266976, 0.73591, 14.517696], [3.503248, 2.327481, 15.475434], [3.498063, -0.002175, 16.308795], [5.26703, 1.556802, 17.047941], [-0.000645, 3.137007, 17.83562], [3.510094, 5.506327, 0.830228], [5.270879, 7.054552, 1.550501], [5.268949, 4.742081, 2.382916], [3.509691, 6.314371, 3.237533], [5.268165, 0.012464, 3.773993], [3.447425, 1.623553, 12.948947], [3.518316, 7.079644, 11.889288], [5.266722, 0.776353, 11.311534], [5.266828, 6.265783, 10.499806], [3.509153, 0.026852, 9.650529], [3.509592, 5.511481, 8.918235], [5.267401, 7.066021, 8.179081], [3.511546, 0.834395, 7.334771], [3.510575, 6.325101, 6.480086], [5.266333, 0.024073, 5.955359], [5.265844, 5.479392, 4.858095], [5.2672, 3.171763, 14.057893], [0.010088, 4.672472, 14.623349], [5.26706, 6.226037, 15.449532], [5.267114, 3.932294, 16.306297], [-0.008267, 5.476598, 17.025674], [1.75315, -0.786152, 17.83263], [5.262897, 1.576319, 0.841721], [-0.003832, 3.124383, 1.548139], [-0.00357, 0.8121, 2.376227], [5.269479, 2.385132, 3.231662], [-0.003425, 3.939747, 3.776008], [5.266956, 5.542268, 12.987612], [5.266741, 3.123943, 11.881591], [-0.020107, 4.702407, 11.357265], [0.000794, 2.339, 10.491082], [5.267004, 3.957262, 9.654769], [5.267242, 1.586029, 8.91271], [-0.003948, 3.139241, 8.173116], [5.267204, 4.764528, 7.334986], [5.267732, 2.397302, 6.472777], [-0.004597, 3.956613, 5.954707], [-0.003244, 1.548769, 4.859187], [0.06106, 7.018846, 14.07595], [1.753448, 0.761437, 14.628825], [0.0032, 2.327355, 15.47541], [0.008577, -0.002145, 16.308731], [1.753274, 1.554887, 17.032624], [3.507084, 3.13707, 17.835678], [-0.003747, 5.503144, 0.831635], [1.749181, 7.054869, 1.551096], [1.751186, 4.742023, 2.382406], [-0.003547, 6.312521, 3.234379], [1.751795, 0.012893, 3.775672], [0.058695, 1.623416, 12.949009], [-0.012414, 7.079757, 11.889084], [1.753077, 0.772539, 11.324703], [1.753053, 6.257377, 10.51618], [-0.002826, 0.026918, 9.650412], [-0.003091, 5.511551, 8.917792], [1.753118, 7.062573, 8.181703], [-0.004553, 0.83422, 7.333592], [-0.003477, 6.326742, 6.477852], [1.754564, 0.023882, 5.957992], [1.754803, 5.479788, 4.858574]]}}, {"cell": "clean Σ5(310) tilt boundary", "dft_version": "0.2.0", "k_mesh": [5, 4, 2], "energy_eV": -492618.604804432, "stress_GPa": [[0.0488, 0.0481, -0.0132], [0.0481, 1.1617, 0.0395], [-0.0132, 0.0395, 0.5342]], "total_site_moment_bohr_magnetons": 187.54, "start_made_by": "relaxation in the learned potential PET-OMat", "start_angstrom": {"symbols": ["Co", "Co", "Co", "Co", "Co", "Co", "Co", "Co", "Co", "Co", "Co", "Co", "Co", "Co", "Co", "Co", "Co", "Co", "Co", "Co", "Co", "Co", "Co", "Co", "Co", "Co", "Co", "Co", "Co", "Co", "Co", "Co", "Co", "Co", "Co", "Co", "Co", "Co", "Co", "Co", "Co", "Co", "Co", "Co", "Co", "Co", "Co", "Co", "Co", "Co", "Co", "Co", "Co", "Co", "Co", "Co", "Co", "Co", "Co", "Co", "Co", "Co", "Co", "Co", "Co", "Co", "Co", "Co", "Co", "Co", "Co", "Co", "Co", "Co", "Co", "Co", "Co", "Co", "Co", "Co", "Co", "Co", "Co", "Co", "Co", "Co", "Co", "Co", "Co", "Co", "Co", "Co", "Co", "Co", "Co", "Co"], "cell": [[3.5138, 5.555806, 0.0], [-7.0276, 5.555806, 0.0], [0.0, 1.111161, 18.178242]], "positions": [[-2.636704, 10.810594, 14.196378], [-0.879789, 6.961, 14.578898], [-2.636742, 8.63243, 15.111154], [-4.393464, 4.709042, 15.663759], [-6.150515, 6.427801, 16.287619], [-0.879741, 8.071929, 16.793511], [-2.636578, 9.732866, 17.362056], [-4.393451, 5.840292, 17.896879], [-2.637217, 6.413641, 0.308053], [-0.88029, 8.076872, 0.842876], [-2.637127, 9.737809, 1.411421], [-0.880153, 5.826131, 1.917313], [-2.637203, 7.544891, 2.541173], [-0.880126, 9.177308, 3.093778], [-6.150879, 5.292933, 3.626034], [-0.880163, 6.999144, 4.008554], [-2.636998, 7.456499, 13.091003], [-0.879883, 9.191153, 13.092301], [-2.636728, 10.813626, 11.986656], [-0.880039, 6.962441, 11.600728], [-2.63668, 8.631593, 11.071899], [-4.393859, 4.705992, 10.527777], [-2.637061, 6.431985, 9.886999], [-0.880114, 8.075699, 9.394376], [-2.636754, 9.734039, 8.810556], [-4.393606, 5.821948, 8.317933], [-2.636809, 7.547941, 7.677155], [-0.880188, 9.178145, 7.133033], [-6.150629, 5.291491, 6.604204], [-0.88014, 6.996112, 6.218275], [-2.636985, 8.618585, 5.112631], [-4.39367, 4.797433, 5.113929], [0.877096, 5.254789, 14.196378], [-4.393589, 6.961, 14.578898], [0.877058, 3.076624, 15.111154], [-4.393464, 10.264847, 15.663759], [0.877085, 6.427801, 16.287619], [-4.393541, 8.071929, 16.793511], [0.877222, 4.177061, 17.362056], [2.634149, 5.840292, 17.896879], [-6.151017, 6.413641, 0.308053], [-4.39409, 8.076872, 0.842876], [0.876673, 4.182003, 1.411421], [-4.393953, 5.826131, 1.917313], [0.876597, 1.989085, 2.541173], [-4.393926, 9.177308, 3.093778], [0.876721, 5.292933, 3.626034], [-4.393963, 6.999144, 4.008554], [-6.150798, 7.456499, 13.091003], [-4.393683, 9.191153, 13.092301], [0.877072, 5.257821, 11.986656], [-4.393839, 6.962441, 11.600728], [0.87712, 3.075787, 11.071899], [-4.393859, 10.261798, 10.527777], [-6.150861, 6.431985, 9.886999], [-4.393914, 8.075699, 9.394376], [0.877046, 4.178233, 8.810556], [2.633994, 5.821948, 8.317933], [0.876991, 1.992135, 7.677155], [-4.393988, 9.178145, 7.133033], [0.876971, 5.291491, 6.604204], [-4.39394, 6.996112, 6.218275], [0.876815, 3.062779, 5.112631], [2.63393, 4.797433, 5.113929], [-2.636704, 5.254789, 14.196378], [2.634011, 6.961, 14.578898], [-2.636742, 3.076624, 15.111154], [-0.879664, 4.709042, 15.663759], [-2.636715, 6.427801, 16.287619], [-0.879741, 2.516124, 16.793511], [-2.636578, 4.177061, 17.362056], [-0.879651, 5.840292, 17.896879], [0.876583, 6.413641, 0.308053], [-0.88029, 2.521066, 0.842876], [-2.637127, 4.182003, 1.411421], [2.633647, 5.826131, 1.917313], [0.876597, 7.544891, 2.541173], [-0.880126, 3.621503, 3.093778], [-2.637079, 5.292933, 3.626034], [-0.880163, 1.443338, 4.008554], [0.876802, 7.456499, 13.091003], [-0.879883, 3.635347, 13.092301], [-2.636728, 5.257821, 11.986656], [2.633761, 6.962441, 11.600728], [-2.63668, 3.075787, 11.071899], [-0.880059, 4.705992, 10.527777], [0.876739, 6.431985, 9.886999], [-0.880114, 2.519893, 9.394376], [-2.636754, 4.178233, 8.810556], [-0.879806, 5.821948, 8.317933], [0.876991, 7.547941, 7.677155], [-0.880188, 3.62234, 7.133033], [-2.636829, 5.291491, 6.604204], [-0.88014, 1.440306, 6.218275], [-2.636985, 3.062779, 5.112631], [-0.87987, 4.797433, 5.113929]]}, "relaxed_by_dft_angstrom": {"symbols": ["Co", "Co", "Co", "Co", "Co", "Co", "Co", "Co", "Co", "Co", "Co", "Co", "Co", "Co", "Co", "Co", "Co", "Co", "Co", "Co", "Co", "Co", "Co", "Co", "Co", "Co", "Co", "Co", "Co", "Co", "Co", "Co", "Co", "Co", "Co", "Co", "Co", "Co", "Co", "Co", "Co", "Co", "Co", "Co", "Co", "Co", "Co", "Co", "Co", "Co", "Co", "Co", "Co", "Co", "Co", "Co", "Co", "Co", "Co", "Co", "Co", "Co", "Co", "Co", "Co", "Co", "Co", "Co", "Co", "Co", "Co", "Co", "Co", "Co", "Co", "Co", "Co", "Co", "Co", "Co", "Co", "Co", "Co", "Co", "Co", "Co", "Co", "Co", "Co", "Co", "Co", "Co", "Co", "Co", "Co", "Co"], "cell": [[3.5138, 5.555806, 0.0], [-7.0276, 5.555806, 0.0], [0.0, 1.111161, 18.178242]], "positions": [[-2.636446, 10.809522, 14.195969], [-0.879503, 6.940236, 14.581838], [-2.636291, 8.62345, 15.123669], [-4.393398, 4.700156, 15.673595], [-6.150312, 6.422511, 16.290955], [-0.879608, 8.066246, 16.784538], [-2.636683, 9.733011, 17.356532], [-4.393758, 5.841734, 17.901857], [-2.63691, 6.412199, 0.303075], [-0.880185, 8.076727, 0.8484], [-2.63726, 9.743492, 1.420394], [-0.880355, 5.831422, 1.913977], [-2.63727, 7.553777, 2.531337], [-0.880577, 9.186288, 3.081263], [-6.151165, 5.313697, 3.623094], [-0.880422, 7.000217, 4.008963], [-2.636435, 7.434305, 13.09108], [-0.879287, 9.23445, 13.08801], [-2.636367, 10.818494, 11.985196], [-0.879501, 6.948737, 11.59576], [-2.636293, 8.628003, 11.05985], [-4.393476, 4.69969, 10.51775], [-2.636699, 6.430099, 9.886192], [-0.87992, 8.073597, 9.393431], [-2.636948, 9.736141, 8.811501], [-4.393969, 5.823833, 8.31874], [-2.637192, 7.554242, 7.687182], [-0.880575, 9.181736, 7.145081], [-6.151167, 5.305195, 6.609172], [-0.8805, 6.991244, 6.219736], [-2.637581, 8.575288, 5.116922], [-4.394232, 4.819628, 5.113852], [0.877354, 5.253716, 14.195969], [-4.393303, 6.940236, 14.581838], [0.877509, 3.067644, 15.123669], [-4.393398, 10.255962, 15.673595], [0.877288, 6.422511, 16.290955], [-4.393408, 8.066246, 16.784538], [0.877117, 4.177205, 17.356532], [2.633842, 5.841734, 17.901857], [-6.15071, 6.412199, 0.303075], [-4.393985, 8.076727, 0.8484], [0.87654, 4.187686, 1.420394], [-4.394155, 5.831422, 1.913977], [0.87653, 1.997971, 2.531337], [-4.394377, 9.186288, 3.081263], [0.876435, 5.313697, 3.623094], [-4.394222, 7.000217, 4.008963], [-6.150235, 7.434305, 13.09108], [-4.393087, 9.23445, 13.08801], [0.877433, 5.262688, 11.985196], [-4.393301, 6.948737, 11.59576], [0.877507, 3.072197, 11.05985], [-4.393476, 10.255496, 10.51775], [-6.150499, 6.430099, 9.886192], [-4.39372, 8.073597, 9.393431], [0.876852, 4.180335, 8.811501], [2.633631, 5.823833, 8.31874], [0.876608, 1.998436, 7.687182], [-4.394375, 9.181736, 7.145081], [0.876433, 5.305195, 6.609172], [-4.3943, 6.991244, 6.219736], [0.876219, 3.019482, 5.116922], [2.633368, 4.819628, 5.113852], [-2.636446, 5.253716, 14.195969], [2.634297, 6.940236, 14.581838], [-2.636291, 3.067644, 15.123669], [-0.879598, 4.700156, 15.673595], [-2.636512, 6.422511, 16.290955], [-0.879608, 2.51044, 16.784538], [-2.636683, 4.177205, 17.356532], [-0.879958, 5.841734, 17.901857], [0.87689, 6.412199, 0.303075], [-0.880185, 2.520921, 0.8484], [-2.63726, 4.187686, 1.420394], [2.633445, 5.831422, 1.913977], [0.87653, 7.553777, 2.531337], [-0.880577, 3.630482, 3.081263], [-2.637365, 5.313697, 3.623094], [-0.880422, 1.444411, 4.008963], [0.877365, 7.434305, 13.09108], [-0.879287, 3.678644, 13.08801], [-2.636367, 5.262688, 11.985196], [2.634299, 6.948737, 11.59576], [-2.636293, 3.072197, 11.05985], [-0.879676, 4.69969, 10.51775], [0.877101, 6.430099, 9.886192], [-0.87992, 2.517791, 9.393431], [-2.636948, 4.180335, 8.811501], [-0.880169, 5.823833, 8.31874], [0.876608, 7.554242, 7.687182], [-0.880575, 3.62593, 7.145081], [-2.637367, 5.305195, 6.609172], [-0.8805, 1.435438, 6.219736], [-2.637581, 3.019482, 5.116922], [-0.880432, 4.819628, 5.113852]]}}, {"cell": "Σ5(310) tilt boundary with one Zn", "site": "in place of one Co, 0.0 Å from site 2, 14 neighbours at 2.56–2.80 Å and the next at 3.52", "energy_from_the_grain_eV": -0.368, "dft_version": "0.2.0", "k_mesh": [5, 4, 2], "energy_eV": -490812.8685571905, "stress_GPa": [[-0.4354, 0.0476, -0.0181], [0.0476, 0.7076, 0.0227], [-0.0181, 0.0227, 0.099]], "total_site_moment_bohr_magnetons": 185.09, "start_made_by": "relaxation in the learned potential PET-OMat", "start_angstrom": {"symbols": ["Co", "Co", "Co", "Co", "Co", "Co", "Co", "Co", "Co", "Co", "Co", "Co", "Co", "Co", "Co", "Co", "Co", "Co", "Co", "Co", "Co", "Co", "Co", "Co", "Co", "Co", "Co", "Co", "Co", "Co", "Co", "Co", "Co", "Co", "Co", "Co", "Co", "Co", "Co", "Co", "Co", "Co", "Co", "Co", "Co", "Co", "Co", "Co", "Co", "Co", "Co", "Co", "Co", "Co", "Co", "Co", "Co", "Co", "Co", "Co", "Co", "Co", "Co", "Co", "Co", "Co", "Co", "Co", "Co", "Co", "Co", "Co", "Co", "Co", "Co", "Co", "Co", "Co", "Co", "Co", "Co", "Zn", "Co", "Co", "Co", "Co", "Co", "Co", "Co", "Co", "Co", "Co", "Co", "Co", "Co", "Co"], "cell": [[3.5138, 5.555806, 0.0], [-7.0276, 5.555806, 0.0], [0.0, 1.111161, 18.178242]], "positions": [[-2.627208, 10.80375, 14.201765], [-0.884033, 6.92638, 14.584427], [-2.633538, 8.621456, 15.133448], [-4.402759, 4.703635, 15.69998], [-6.145813, 6.420588, 16.305955], [-0.876862, 8.064529, 16.788675], [-2.636893, 9.73118, 17.372305], [-4.39489, 5.845279, 17.917072], [-2.635731, 6.412232, 0.315946], [-0.879969, 8.077457, 0.857654], [-2.636098, 9.746599, 1.429995], [-0.8794, 5.835249, 1.922471], [-2.636083, 7.558545, 2.539066], [-0.878903, 9.190865, 3.08732], [-6.1509, 5.318865, 3.629286], [-0.878772, 7.005035, 4.013356], [-2.637619, 7.446058, 13.095468], [-0.87684, 9.223444, 13.092632], [-2.626538, 10.812898, 11.990379], [-0.883366, 6.936639, 11.60173], [-2.633118, 8.626806, 11.059179], [-4.402103, 4.704485, 10.50218], [-2.639719, 6.436346, 9.881357], [-0.877064, 8.073813, 9.39929], [-2.635721, 9.737307, 8.806179], [-4.394375, 5.828963, 8.313057], [-2.635182, 7.55699, 7.683702], [-0.879078, 9.184074, 7.145619], [-6.151038, 5.310485, 6.607976], [-0.876834, 6.994557, 6.2218], [-2.636877, 8.579693, 5.117728], [-4.393896, 4.824333, 5.117339], [0.906765, 5.266274, 14.208266], [-4.391607, 6.940713, 14.59145], [0.901899, 3.070689, 15.1464], [-4.379069, 10.263259, 15.691711], [0.87876, 6.422029, 16.309272], [-4.396194, 8.067683, 16.792871], [0.881435, 4.180945, 17.370534], [2.63705, 5.847089, 17.914521], [-6.151146, 6.41586, 0.312899], [-4.392956, 8.079215, 0.858923], [0.877182, 4.191074, 1.42832], [-4.393403, 5.835412, 1.922886], [0.87688, 2.002734, 2.538523], [-4.393444, 9.190761, 3.087408], [0.876719, 5.318404, 3.628355], [-4.393245, 7.005144, 4.01292], [-6.157074, 7.422073, 13.095314], [-4.397819, 9.22535, 13.092934], [0.908186, 5.276107, 11.984338], [-4.39156, 6.950876, 11.594602], [0.901594, 3.076883, 11.046252], [-4.378291, 10.263992, 10.510189], [-6.145285, 6.429931, 9.881763], [-4.395381, 8.077626, 9.394335], [0.882181, 4.186305, 8.807792], [2.637674, 5.830881, 8.316879], [0.876531, 2.004325, 7.688089], [-4.392451, 9.186129, 7.145018], [0.876784, 5.310428, 6.610115], [-4.393838, 6.997114, 6.221208], [0.877525, 3.023266, 5.118834], [2.633014, 4.825444, 5.116687], [-2.672122, 5.267102, 14.207186], [2.638107, 6.924066, 14.6051], [-2.660421, 3.064783, 15.146755], [-0.882172, 4.720379, 15.704757], [-2.639913, 6.427003, 16.305877], [-0.87745, 2.516818, 16.785849], [-2.639372, 4.180306, 17.372649], [-0.880126, 5.841091, 17.909549], [0.878806, 6.414765, 0.311958], [-0.879547, 2.52233, 0.85605], [-2.635997, 4.190269, 1.429608], [2.63421, 5.834631, 1.923118], [0.877527, 7.557767, 2.538125], [-0.879589, 3.635101, 3.085927], [-2.63659, 5.31893, 3.629865], [-0.879438, 1.449839, 4.013361], [0.88497, 7.433967, 13.095784], [-0.877938, 3.781187, 13.091122], [-2.670829, 5.277219, 11.984485], [2.638431, 6.93433, 11.580496], [-2.658937, 3.071249, 11.046682], [-0.881259, 4.720969, 10.498402], [0.878714, 6.431446, 9.87887], [-0.87724, 2.526445, 9.401164], [-2.639142, 4.185931, 8.805873], [-0.880004, 5.825155, 8.321132], [0.878651, 7.558912, 7.689454], [-0.879403, 3.630039, 7.14753], [-2.6363, 5.310453, 6.607314], [-0.879491, 1.440825, 6.221912], [-2.636414, 3.023735, 5.118628], [-0.878948, 4.82323, 5.117002]]}, "relaxed_by_dft_angstrom": {"symbols": ["Co", "Co", "Co", "Co", "Co", "Co", "Co", "Co", "Co", "Co", "Co", "Co", "Co", "Co", "Co", "Co", "Co", "Co", "Co", "Co", "Co", "Co", "Co", "Co", "Co", "Co", "Co", "Co", "Co", "Co", "Co", "Co", "Co", "Co", "Co", "Co", "Co", "Co", "Co", "Co", "Co", "Co", "Co", "Co", "Co", "Co", "Co", "Co", "Co", "Co", "Co", "Co", "Co", "Co", "Co", "Co", "Co", "Co", "Co", "Co", "Co", "Co", "Co", "Co", "Co", "Co", "Co", "Co", "Co", "Co", "Co", "Co", "Co", "Co", "Co", "Co", "Co", "Co", "Co", "Co", "Co", "Zn", "Co", "Co", "Co", "Co", "Co", "Co", "Co", "Co", "Co", "Co", "Co", "Co", "Co", "Co"], "cell": [[3.5138, 5.555806, 0.0], [-7.0276, 5.555806, 0.0], [0.0, 1.111161, 18.178242]], "positions": [[-2.626887, 10.806134, 14.2053], [-0.887889, 6.936371, 14.593457], [-2.634132, 8.625874, 15.134584], [-4.397866, 4.701743, 15.690704], [-6.14763, 6.422524, 16.302689], [-0.879921, 8.066184, 16.794475], [-2.636099, 9.733077, 17.371342], [-4.394745, 5.846496, 17.914407], [-2.634935, 6.412549, 0.315432], [-0.87992, 8.078707, 0.860261], [-2.636442, 9.746896, 1.43037], [-0.879248, 5.834934, 1.921714], [-2.636619, 7.557731, 2.541033], [-0.87982, 9.189994, 3.089061], [-6.151155, 5.317214, 3.628492], [-0.878237, 7.00447, 4.012385], [-2.642722, 7.456278, 13.09618], [-0.880243, 9.244554, 13.09194], [-2.626504, 10.813485, 11.985565], [-0.887964, 6.943129, 11.595304], [-2.633631, 8.629674, 11.058265], [-4.397813, 4.701465, 10.509317], [-2.63808, 6.43017, 9.880188], [-0.878844, 8.074199, 9.39412], [-2.635676, 9.737177, 8.806447], [-4.395062, 5.830602, 8.315084], [-2.633766, 7.555084, 7.683278], [-0.87888, 9.186394, 7.142276], [-6.150698, 5.309915, 6.609487], [-0.876626, 6.997405, 6.220874], [-2.636861, 8.578801, 5.115243], [-4.393892, 4.827881, 5.116275], [0.901941, 5.2614, 14.20384], [-4.383667, 6.947366, 14.603026], [0.902115, 3.072323, 15.144153], [-4.383865, 10.267663, 15.68391], [0.879758, 6.421456, 16.300359], [-4.39209, 8.071115, 16.798796], [0.884791, 4.181179, 17.368631], [2.636913, 5.848847, 17.910559], [-6.151055, 6.416519, 0.311531], [-4.392277, 8.079654, 0.860722], [0.877328, 4.190467, 1.428573], [-4.392915, 5.835056, 1.922124], [0.876687, 2.001873, 2.539488], [-4.393645, 9.189615, 3.089276], [0.878087, 5.316253, 3.627858], [-4.394486, 7.00485, 4.013641], [-6.120435, 7.405752, 13.09574], [-4.391047, 9.256059, 13.09272], [0.900175, 5.268546, 11.986467], [-4.383579, 6.955155, 11.585404], [0.901984, 3.075695, 11.048581], [-4.383683, 10.266683, 10.516774], [-6.147612, 6.429668, 9.885234], [-4.393763, 8.078709, 9.389502], [0.883383, 4.185444, 8.808519], [2.636782, 5.831875, 8.320153], [0.874929, 2.003041, 7.688288], [-4.393573, 9.186184, 7.143391], [0.87705, 5.307566, 6.611836], [-4.393953, 6.99844, 6.222876], [0.876432, 3.022608, 5.12137], [2.633486, 4.826546, 5.116897], [-2.66753, 5.268831, 14.20157], [2.635837, 6.941574, 14.586621], [-2.660004, 3.068937, 15.145183], [-0.880871, 4.719176, 15.70506], [-2.638217, 6.421675, 16.30695], [-0.877469, 2.514831, 16.792287], [-2.641826, 4.179342, 17.371408], [-0.878656, 5.841037, 17.909283], [0.878037, 6.413171, 0.309263], [-0.87911, 2.522944, 0.85468], [-2.636005, 4.189706, 1.429348], [2.633737, 5.834693, 1.921256], [0.878496, 7.557589, 2.538832], [-0.879203, 3.634606, 3.089241], [-2.636024, 5.317115, 3.627818], [-0.87957, 1.44901, 4.013179], [0.855125, 7.420418, 13.095939], [-0.878675, 3.710707, 13.094623], [-2.666523, 5.276741, 11.988503], [2.635585, 6.947373, 11.60128], [-2.660462, 3.072054, 11.047182], [-0.881694, 4.717318, 10.4943], [0.87895, 6.428158, 9.88691], [-0.877947, 2.520968, 9.396257], [-2.642045, 4.184382, 8.80481], [-0.879348, 5.824441, 8.319754], [0.877417, 7.555219, 7.692077], [-0.880699, 3.629279, 7.148472], [-2.63536, 5.309358, 6.608225], [-0.882086, 1.440505, 6.222432], [-2.63624, 3.024859, 5.119625], [-0.878036, 4.82609, 5.117372]]}}, {"cell": "Σ5(310) tilt boundary with one Zn", "site": "in place of one Co, 0.0 Å from site 5, 12 neighbours at 2.40–2.97 Å and the next at 3.47", "energy_from_the_grain_eV": -0.084, "dft_version": "0.2.0", "k_mesh": [5, 4, 2], "energy_eV": -490812.58381173975, "stress_GPa": [[-0.3276, 0.0526, -0.0276], [0.0526, 0.7269, 0.1817], [-0.0276, 0.1817, 0.0637]], "total_site_moment_bohr_magnetons": 185.08, "start_made_by": "relaxation in the learned potential PET-OMat", "start_angstrom": {"symbols": ["Co", "Co", "Co", "Co", "Co", "Co", "Co", "Co", "Co", "Co", "Co", "Co", "Co", "Co", "Co", "Co", "Co", "Co", "Co", "Co", "Co", "Co", "Co", "Co", "Co", "Co", "Co", "Co", "Co", "Co", "Co", "Co", "Co", "Zn", "Co", "Co", "Co", "Co", "Co", "Co", "Co", "Co", "Co", "Co", "Co", "Co", "Co", "Co", "Co", "Co", "Co", "Co", "Co", "Co", "Co", "Co", "Co", "Co", "Co", "Co", "Co", "Co", "Co", "Co", "Co", "Co", "Co", "Co", "Co", "Co", "Co", "Co", "Co", "Co", "Co", "Co", "Co", "Co", "Co", "Co", "Co", "Co", "Co", "Co", "Co", "Co", "Co", "Co", "Co", "Co", "Co", "Co", "Co", "Co", "Co", "Co"], "cell": [[3.5138, 5.555806, 0.0], [-7.0276, 5.555806, 0.0], [0.0, 1.111161, 18.178242]], "positions": [[-2.680753, 10.782788, 14.196166], [-0.872206, 6.937199, 14.587399], [-2.612898, 8.623166, 15.136452], [-4.395043, 4.639229, 15.674077], [-6.187063, 6.391918, 16.322708], [-0.872777, 8.05854, 16.796338], [-2.632568, 9.722174, 17.372002], [-4.391367, 5.834115, 17.895046], [-2.628092, 6.405794, 0.320881], [-0.875223, 8.073843, 0.859223], [-2.635477, 9.736842, 1.427707], [-0.876131, 5.827535, 1.925536], [-2.636654, 7.552717, 2.539014], [-0.879316, 9.186372, 3.088828], [-6.14933, 5.312716, 3.625869], [-0.881786, 7.002471, 4.01488], [-2.619121, 7.442535, 13.07361], [-0.875935, 9.251207, 13.09444], [-2.626281, 10.839881, 11.987245], [-0.875552, 6.96811, 11.592464], [-2.627683, 8.650596, 11.051575], [-4.388913, 4.723362, 10.515813], [-2.632461, 6.449037, 9.885894], [-0.87614, 8.092828, 9.391905], [-2.634652, 9.755287, 8.810898], [-4.392091, 5.842016, 8.319672], [-2.635936, 7.570737, 7.689094], [-0.879415, 9.196098, 7.147109], [-6.148759, 5.321711, 6.608826], [-0.880193, 7.004228, 6.223203], [-2.63593, 8.582682, 5.120049], [-4.393217, 4.827528, 5.117075], [0.883841, 5.253033, 14.192304], [-4.398183, 6.909792, 14.607257], [0.842492, 3.077196, 15.134886], [-4.407277, 10.223677, 15.687918], [0.880667, 6.407806, 16.3001], [-4.397258, 8.078467, 16.853698], [0.870456, 4.168451, 17.381668], [2.632061, 5.829337, 17.912897], [-6.158062, 6.403112, 0.322009], [-4.3939, 8.067989, 0.859428], [0.877755, 4.18041, 1.439727], [-4.39331, 5.823931, 1.916836], [0.87757, 1.994962, 2.540163], [-4.393377, 9.187528, 3.095263], [0.876039, 5.315732, 3.633428], [-4.392581, 6.99969, 4.011774], [-6.168118, 7.448018, 13.072396], [-4.391608, 9.259346, 13.032547], [0.876482, 5.281848, 11.980755], [-4.392896, 6.984682, 11.572918], [0.873694, 3.094873, 11.049258], [-4.389258, 10.275142, 10.519027], [-6.152093, 6.449213, 9.88233], [-4.391383, 8.094231, 9.39233], [0.87813, 4.198945, 8.811344], [2.634407, 5.84033, 8.317596], [0.879046, 2.015864, 7.687514], [-4.392064, 9.196746, 7.146491], [0.87628, 5.32018, 6.606776], [-4.391547, 7.005374, 6.221414], [0.877165, 3.027181, 5.120162], [2.636091, 4.828624, 5.11851], [-2.597549, 5.227402, 14.206637], [2.633348, 6.929126, 14.588148], [-2.621634, 3.048784, 15.137054], [-0.860672, 4.68773, 15.687903], [-2.600865, 6.402985, 16.323876], [-0.878818, 2.498812, 16.801795], [-2.632544, 4.168624, 17.365294], [-0.879158, 5.831185, 17.916213], [0.878074, 6.402801, 0.315343], [-0.883316, 2.51503, 0.863954], [-2.637297, 4.183252, 1.427533], [2.630789, 5.824102, 1.926432], [0.876862, 7.552014, 2.542535], [-0.879847, 3.630848, 3.090319], [-2.637836, 5.313588, 3.625419], [-0.877802, 1.446295, 4.01483], [0.879399, 7.443395, 13.092347], [-0.88172, 3.69378, 13.08492], [-2.640231, 5.279348, 11.993818], [2.631251, 6.969981, 11.588198], [-2.637053, 3.089712, 11.059233], [-0.884474, 4.720936, 10.517616], [0.877816, 6.446757, 9.88063], [-0.882235, 2.537193, 9.39039], [-2.636312, 4.198075, 8.811046], [-0.879341, 5.839759, 8.318661], [0.877078, 7.570752, 7.685705], [-0.879272, 3.640492, 7.146863], [-2.637965, 5.320468, 6.60963], [-0.878131, 1.449311, 6.223611], [-2.637038, 3.025555, 5.120041], [-0.882819, 4.827751, 5.117787]]}, "relaxed_by_dft_angstrom": {"symbols": ["Co", "Co", "Co", "Co", "Co", "Co", "Co", "Co", "Co", "Co", "Co", "Co", "Co", "Co", "Co", "Co", "Co", "Co", "Co", "Co", "Co", "Co", "Co", "Co", "Co", "Co", "Co", "Co", "Co", "Co", "Co", "Co", "Co", "Zn", "Co", "Co", "Co", "Co", "Co", "Co", "Co", "Co", "Co", "Co", "Co", "Co", "Co", "Co", "Co", "Co", "Co", "Co", "Co", "Co", "Co", "Co", "Co", "Co", "Co", "Co", "Co", "Co", "Co", "Co", "Co", "Co", "Co", "Co", "Co", "Co", "Co", "Co", "Co", "Co", "Co", "Co", "Co", "Co", "Co", "Co", "Co", "Co", "Co", "Co", "Co", "Co", "Co", "Co", "Co", "Co", "Co", "Co", "Co", "Co", "Co", "Co"], "cell": [[3.5138, 5.555806, 0.0], [-7.0276, 5.555806, 0.0], [0.0, 1.111161, 18.178242]], "positions": [[-2.688927, 10.788756, 14.20475], [-0.864524, 6.939875, 14.5968], [-2.609345, 8.624303, 15.132249], [-4.396899, 4.66091, 15.668922], [-6.172551, 6.406193, 16.30982], [-0.871733, 8.068168, 16.808311], [-2.631787, 9.725568, 17.374058], [-4.391476, 5.836708, 17.899411], [-2.625953, 6.410235, 0.321772], [-0.874313, 8.078446, 0.858551], [-2.634946, 9.737702, 1.424934], [-0.877028, 5.828227, 1.926412], [-2.636128, 7.551516, 2.539868], [-0.878822, 9.186439, 3.089942], [-6.149383, 5.311362, 3.62648], [-0.882899, 7.003185, 4.013952], [-2.581056, 7.440391, 13.076054], [-0.865346, 9.247589, 13.087103], [-2.631419, 10.832493, 11.990257], [-0.868976, 6.964441, 11.580461], [-2.626368, 8.647377, 11.057113], [-4.388034, 4.723279, 10.524272], [-2.636309, 6.44717, 9.888738], [-0.876153, 8.09202, 9.389862], [-2.634994, 9.749737, 8.812998], [-4.393175, 5.837267, 8.320333], [-2.6377, 7.566615, 7.689249], [-0.881328, 9.194316, 7.145427], [-6.148772, 5.317767, 6.611249], [-0.883301, 7.003148, 6.222191], [-2.636662, 8.581703, 5.122115], [-4.394342, 4.828944, 5.117465], [0.890647, 5.248799, 14.193471], [-4.397667, 6.938436, 14.569439], [0.846229, 3.07201, 15.137043], [-4.405822, 10.217199, 15.695453], [0.881983, 6.411471, 16.300336], [-4.393166, 8.073054, 16.842943], [0.871791, 4.171948, 17.385491], [2.636337, 5.831777, 17.91241], [-6.158159, 6.406913, 0.322352], [-4.391661, 8.070893, 0.859531], [0.878095, 4.182384, 1.435337], [-4.39219, 5.825327, 1.917794], [0.877981, 1.994354, 2.540472], [-4.395029, 9.188799, 3.093516], [0.877556, 5.315753, 3.634515], [-4.392105, 7.000475, 4.011659], [-6.207206, 7.450564, 13.075895], [-4.395529, 9.24821, 13.034858], [0.870251, 5.277701, 11.978023], [-4.393971, 6.985604, 11.598935], [0.86703, 3.087487, 11.049226], [-4.393291, 10.265623, 10.519038], [-6.149504, 6.443826, 9.887425], [-4.392793, 8.087706, 9.396641], [0.877515, 4.193722, 8.810114], [2.635978, 5.835741, 8.31874], [0.879211, 2.01129, 7.688198], [-4.392646, 9.19418, 7.149182], [0.877863, 5.318647, 6.60801], [-4.39309, 7.004135, 6.222131], [0.878289, 3.027754, 5.119119], [2.637705, 4.825372, 5.120509], [-2.595009, 5.237346, 14.213743], [2.628269, 6.934599, 14.595518], [-2.626329, 3.05719, 15.135977], [-0.858674, 4.684687, 15.69089], [-2.613956, 6.415351, 16.309652], [-0.882617, 2.506714, 16.813506], [-2.631732, 4.173968, 17.365117], [-0.880412, 5.835514, 17.911423], [0.877306, 6.406635, 0.31494], [-0.883802, 2.519866, 0.862643], [-2.636979, 4.185884, 1.42807], [2.632127, 5.827419, 1.92591], [0.877893, 7.552431, 2.544487], [-0.877902, 3.631146, 3.092348], [-2.636746, 5.3108, 3.627414], [-0.876552, 1.445137, 4.014506], [0.881822, 7.43982, 13.093841], [-0.889595, 3.695305, 13.072569], [-2.634672, 5.276614, 11.993377], [2.625862, 6.95796, 11.579263], [-2.635759, 3.086538, 11.060631], [-0.885158, 4.715242, 10.511547], [0.877169, 6.440961, 9.875148], [-0.883483, 2.531993, 9.38625], [-2.638554, 4.193689, 8.809238], [-0.881767, 5.837853, 8.31741], [0.876036, 7.567755, 7.682566], [-0.879986, 3.638715, 7.145553], [-2.638877, 5.315911, 6.610721], [-0.877289, 1.447417, 6.223045], [-2.637936, 3.024288, 5.119813], [-0.881698, 4.82906, 5.11946]]}}, {"cell": "Σ5(310) tilt boundary with one Zn", "site": "in place of one Co, 0.1 Å from site 1, 10 neighbours at 2.40–2.53 Å and the next at 3.40", "energy_from_the_grain_eV": -0.074, "dft_version": "0.2.0", "k_mesh": [5, 4, 2], "energy_eV": -490812.5696353046, "stress_GPa": [[-0.2655, 0.0578, -0.0142], [0.0578, 0.7515, 0.0346], [-0.0142, 0.0346, -0.2235]], "total_site_moment_bohr_magnetons": 185.05, "start_made_by": "relaxation in the learned potential PET-OMat", "start_angstrom": {"symbols": ["Co", "Co", "Co", "Co", "Co", "Co", "Co", "Co", "Co", "Co", "Co", "Co", "Co", "Co", "Co", "Co", "Co", "Co", "Co", "Co", "Co", "Co", "Co", "Co", "Co", "Co", "Co", "Co", "Co", "Co", "Co", "Co", "Co", "Co", "Co", "Co", "Co", "Co", "Co", "Co", "Co", "Co", "Co", "Co", "Co", "Co", "Co", "Co", "Co", "Co", "Co", "Co", "Co", "Co", "Co", "Co", "Co", "Co", "Co", "Co", "Co", "Co", "Co", "Co", "Co", "Co", "Co", "Co", "Co", "Co", "Co", "Co", "Co", "Co", "Co", "Co", "Co", "Co", "Co", "Co", "Zn", "Co", "Co", "Co", "Co", "Co", "Co", "Co", "Co", "Co", "Co", "Co", "Co", "Co", "Co", "Co"], "cell": [[3.5138, 5.555806, 0.0], [-7.0276, 5.555806, 0.0], [0.0, 1.111161, 18.178242]], "positions": [[-2.658332, 10.815326, 14.20387], [-0.896598, 6.919392, 14.656923], [-2.642733, 8.620881, 15.127583], [-4.407348, 4.706079, 15.684256], [-6.146482, 6.426987, 16.300505], [-0.890528, 8.067396, 16.808929], [-2.636677, 9.7332, 17.369933], [-4.393489, 5.838209, 17.923161], [-2.641974, 6.40828, 0.314909], [-0.882347, 8.077324, 0.865419], [-2.63566, 9.744475, 1.431308], [-0.880812, 5.832403, 1.92367], [-2.637645, 7.555415, 2.539698], [-0.882357, 9.188546, 3.090085], [-6.153436, 5.319257, 3.628949], [-0.880065, 7.004208, 4.014481], [-2.588584, 7.413113, 13.095269], [-0.966557, 9.330552, 13.092681], [-2.657809, 10.825777, 11.987303], [-0.895682, 6.930136, 11.528984], [-2.642362, 8.627147, 11.065324], [-4.407294, 4.707723, 10.517215], [-2.639966, 6.428141, 9.899581], [-0.891501, 8.077837, 9.377931], [-2.636056, 9.73983, 8.808574], [-4.393022, 5.82326, 8.307172], [-2.641331, 7.554178, 7.686063], [-0.882442, 9.184989, 7.136729], [-6.150321, 5.310313, 6.606918], [-0.880096, 6.994497, 6.223093], [-2.637173, 8.578466, 5.119338], [-4.397496, 4.82527, 5.11324], [0.90234, 5.253288, 14.207148], [-4.394968, 6.930959, 14.553483], [0.894267, 3.081158, 15.126403], [-4.387623, 10.257451, 15.701693], [0.878632, 6.410233, 16.321982], [-4.389646, 8.056741, 16.788794], [0.881473, 4.173596, 17.373303], [2.639355, 5.843716, 17.919337], [-6.142947, 6.411686, 0.3195], [-4.391254, 8.07611, 0.857551], [0.878963, 4.190907, 1.428704], [-4.393725, 5.832691, 1.926589], [0.878394, 2.003116, 2.539581], [-4.393015, 9.190675, 3.087572], [0.879139, 5.319059, 3.626675], [-4.393829, 7.005686, 4.012855], [-6.200201, 7.434593, 13.095045], [-4.38427, 9.204459, 13.092774], [0.90283, 5.262721, 11.984219], [-4.394687, 6.940807, 11.632387], [0.895593, 3.087178, 11.066195], [-4.387255, 10.259709, 10.499941], [-6.145743, 6.437762, 9.886479], [-4.389421, 8.067287, 9.399291], [0.882412, 4.181262, 8.805179], [2.640985, 5.82929, 8.311633], [0.883986, 2.002868, 7.680501], [-4.389774, 9.184891, 7.146345], [0.878495, 5.31166, 6.610597], [-4.39232, 6.99651, 6.21881], [0.878361, 3.024115, 5.119107], [2.632934, 4.824516, 5.117447], [-2.635165, 5.22308, 14.201639], [2.653965, 6.948293, 14.668053], [-2.641634, 3.081335, 15.241365], [-0.867616, 4.695851, 15.687887], [-2.639734, 6.41819, 16.288118], [-0.870296, 2.513668, 16.818209], [-2.639631, 4.181844, 17.375579], [-0.88415, 5.840678, 17.916169], [0.876191, 6.415034, 0.317624], [-0.879382, 2.526199, 0.866954], [-2.638892, 4.192023, 1.440635], [2.635486, 5.83618, 1.922872], [0.876697, 7.558362, 2.542265], [-0.877517, 3.634187, 3.089606], [-2.636769, 5.317477, 3.63254], [-0.878652, 1.449269, 4.013791], [0.879184, 7.513411, 13.095159], [-0.800001, 3.784582, 13.092297], [-2.634314, 5.232901, 11.989812], [2.653303, 6.959589, 11.517239], [-2.641876, 3.088295, 10.949908], [-0.866805, 4.69799, 10.514199], [0.878794, 6.421907, 9.865338], [-0.869058, 2.525559, 9.369089], [-2.639308, 4.187958, 8.801646], [-0.885351, 5.824532, 8.315056], [0.877265, 7.560535, 7.683217], [-0.878806, 3.633146, 7.135846], [-2.638621, 5.312717, 6.594096], [-0.877633, 1.441887, 6.221109], [-2.636672, 3.024518, 5.118192], [-0.875327, 4.826316, 5.113794]]}, "relaxed_by_dft_angstrom": {"symbols": ["Co", "Co", "Co", "Co", "Co", "Co", "Co", "Co", "Co", "Co", "Co", "Co", "Co", "Co", "Co", "Co", "Co", "Co", "Co", "Co", "Co", "Co", "Co", "Co", "Co", "Co", "Co", "Co", "Co", "Co", "Co", "Co", "Co", "Co", "Co", "Co", "Co", "Co", "Co", "Co", "Co", "Co", "Co", "Co", "Co", "Co", "Co", "Co", "Co", "Co", "Co", "Co", "Co", "Co", "Co", "Co", "Co", "Co", "Co", "Co", "Co", "Co", "Co", "Co", "Co", "Co", "Co", "Co", "Co", "Co", "Co", "Co", "Co", "Co", "Co", "Co", "Co", "Co", "Co", "Co", "Zn", "Co", "Co", "Co", "Co", "Co", "Co", "Co", "Co", "Co", "Co", "Co", "Co", "Co", "Co", "Co"], "cell": [[3.5138, 5.555806, 0.0], [-7.0276, 5.555806, 0.0], [0.0, 1.111161, 18.178242]], "positions": [[-2.644636, 10.825916, 14.204055], [-0.892505, 6.915042, 14.642104], [-2.635949, 8.627104, 15.125201], [-4.40246, 4.712472, 15.696273], [-6.147139, 6.427625, 16.304912], [-0.891039, 8.0704, 16.810194], [-2.637909, 9.733041, 17.370074], [-4.394011, 5.839714, 17.919312], [-2.640134, 6.41101, 0.316676], [-0.881952, 8.078489, 0.863338], [-2.635211, 9.745577, 1.432182], [-0.879281, 5.834242, 1.923401], [-2.636804, 7.556339, 2.541736], [-0.882103, 9.189457, 3.091379], [-6.15298, 5.3186, 3.629959], [-0.880107, 7.004911, 4.014125], [-2.609228, 7.404521, 13.095634], [-0.946587, 9.276432, 13.092486], [-2.647707, 10.835206, 11.986617], [-0.892397, 6.923351, 11.546106], [-2.636708, 8.631107, 11.067704], [-4.403416, 4.71189, 10.506399], [-2.640729, 6.429333, 9.888609], [-0.89353, 8.078444, 9.376915], [-2.637346, 9.737901, 8.807323], [-4.393224, 5.822896, 8.308015], [-2.63949, 7.553036, 7.680187], [-0.881858, 9.186905, 7.137885], [-6.1494, 5.309602, 6.607025], [-0.875539, 6.997426, 6.222612], [-2.636991, 8.579817, 5.118033], [-4.396585, 4.828661, 5.113175], [0.895466, 5.257128, 14.201483], [-4.392502, 6.944087, 14.576768], [0.887856, 3.084247, 15.129564], [-4.384407, 10.25574, 15.696884], [0.879092, 6.407688, 16.315141], [-4.390549, 8.064985, 16.791569], [0.88284, 4.176837, 17.37376], [2.638028, 5.844707, 17.91676], [-6.145146, 6.41398, 0.318422], [-4.391019, 8.077663, 0.86197], [0.879133, 4.191039, 1.43096], [-4.394261, 5.833936, 1.926667], [0.878401, 2.002739, 2.542187], [-4.393581, 9.19096, 3.090205], [0.879303, 5.318882, 3.627406], [-4.393027, 7.006122, 4.012082], [-6.174035, 7.444655, 13.09621], [-4.371807, 9.226418, 13.092876], [0.897752, 5.266355, 11.986663], [-4.392786, 6.950001, 11.612313], [0.889277, 3.088119, 11.064454], [-4.384019, 10.254635, 10.502201], [-6.145195, 6.435405, 9.881881], [-4.390484, 8.07238, 9.395652], [0.882151, 4.182088, 8.80502], [2.638552, 5.828402, 8.313743], [0.880843, 2.002653, 7.679749], [-4.390181, 9.185315, 7.14233], [0.878559, 5.308668, 6.610846], [-4.395516, 6.999081, 6.218798], [0.877286, 3.024699, 5.117446], [2.633158, 4.827472, 5.117462], [-2.642094, 5.229058, 14.202352], [2.648287, 6.940764, 14.645586], [-2.642574, 3.074564, 15.218634], [-0.875882, 4.699709, 15.700212], [-2.639238, 6.421997, 16.298678], [-0.868621, 2.51556, 16.814501], [-2.638105, 4.182395, 17.37904], [-0.881133, 5.841411, 17.914454], [0.877365, 6.415313, 0.314779], [-0.878395, 2.525485, 0.864077], [-2.639248, 4.191525, 1.437578], [2.63511, 5.836593, 1.922913], [0.877009, 7.559395, 2.542773], [-0.877086, 3.635359, 3.090597], [-2.63556, 5.316552, 3.630571], [-0.879164, 1.450752, 4.013525], [0.874069, 7.513576, 13.095463], [-0.830072, 3.729795, 13.092288], [-2.640996, 5.23889, 11.989056], [2.648379, 6.950058, 11.541926], [-2.643456, 3.079446, 10.971674], [-0.875497, 4.698187, 10.502584], [0.877995, 6.417624, 9.870927], [-0.866985, 2.523841, 9.373727], [-2.638702, 4.186485, 8.800812], [-0.883126, 5.824074, 8.315513], [0.87724, 7.559474, 7.685594], [-0.880738, 3.63273, 7.138708], [-2.638447, 5.310825, 6.597972], [-0.881911, 1.443133, 6.221517], [-2.636682, 3.026359, 5.113251], [-0.874986, 4.828334, 5.115112]]}}, {"cell": "clean Σ5(100) twist boundary", "dft_version": "0.2.0", "k_mesh": [4, 4, 2], "energy_eV": -513145.8008726877, "stress_GPa": [[2.1205, -0.0032, 0.052], [-0.0032, 2.1253, -0.1039], [0.052, -0.1039, 0.7762]], "total_site_moment_bohr_magnetons": 195.7, "start_made_by": "relaxation in the learned potential PET-OMat", "start_angstrom": {"symbols": ["Co", "Co", "Co", "Co", "Co", "Co", "Co", "Co", "Co", "Co", "Co", "Co", "Co", "Co", "Co", "Co", "Co", "Co", "Co", "Co", "Co", "Co", "Co", "Co", "Co", "Co", "Co", "Co", "Co", "Co", "Co", "Co", "Co", "Co", "Co", "Co", "Co", "Co", "Co", "Co", "Co", "Co", "Co", "Co", "Co", "Co", "Co", "Co", "Co", "Co", "Co", "Co", "Co", "Co", "Co", "Co", "Co", "Co", "Co", "Co", "Co", "Co", "Co", "Co", "Co", "Co", "Co", "Co", "Co", "Co", "Co", "Co", "Co", "Co", "Co", "Co", "Co", "Co", "Co", "Co", "Co", "Co", "Co", "Co", "Co", "Co", "Co", "Co", "Co", "Co", "Co", "Co", "Co", "Co", "Co", "Co", "Co", "Co", "Co", "Co"], "cell": [[7.453895, -2.484632, 0.0], [2.484632, 7.453895, 0.0], [0.041411, -0.082821, 18.012229]], "positions": [[7.555285, 2.411191, 14.566749], [2.457577, 2.412761, 14.564645], [2.53662, 4.83325, 14.547994], [4.999454, 2.428413, 14.39701], [7.508661, -0.006897, 14.579157], [8.761604, 3.664341, 16.238944], [3.777966, 3.635213, 16.248772], [6.243269, 1.19243, 16.242713], [1.264661, 1.160509, 16.253542], [1.291151, 3.660859, 16.351185], [2.486001, 7.464932, 0.010518], [7.440442, 0.000803, 0.009139], [7.444361, 2.511895, 0.010707], [2.500426, 2.479785, 0.010321], [2.503322, 4.995065, 0.011922], [1.223394, 1.243916, 1.786878], [1.245772, 3.738006, 1.681547], [8.720062, 3.747938, 1.788441], [3.739682, 3.717143, 1.787354], [6.204811, 1.275381, 1.787699], [2.422438, 2.496818, 3.469056], [2.486878, 4.914631, 3.468794], [2.488417, 7.46432, 3.637353], [7.458682, 0.075435, 3.467399], [7.521989, 2.493816, 3.467871], [2.769241, 5.7717, 12.472725], [7.165768, -0.792041, 12.474829], [6.664953, 2.788164, 12.49148], [8.703415, 1.23207, 12.642464], [3.291428, 2.215989, 12.460317], [6.980185, 1.015601, 10.80053], [1.482067, 2.015431, 10.790702], [8.460918, 2.968712, 10.796761], [2.963584, 3.974241, 10.785932], [7.464391, -2.47404, 10.688289], [8.698516, 1.25148, 9.016727], [3.215246, 2.239615, 9.018106], [2.741839, 5.705359, 9.016538], [7.203685, -0.715155, 9.016925], [6.733015, 2.747258, 9.015323], [2.964139, 3.974005, 7.240367], [4.972838, 2.495453, 7.345698], [6.980726, 1.01503, 7.238804], [1.48323, 2.018467, 7.239891], [8.462793, 2.970995, 7.239546], [7.170519, -0.787765, 5.558189], [6.658802, 2.782363, 5.558451], [8.699477, 1.253781, 5.389892], [3.285895, 2.209428, 5.559846], [2.773953, 5.778308, 5.559375], [2.586021, -0.073441, 14.566749], [7.426841, 4.897393, 14.564645], [5.021252, -0.136013, 14.547994], [2.514822, 7.397676, 14.39701], [5.024029, 4.962367, 14.579157], [3.792341, 1.17971, 16.238944], [6.262598, -1.33405, 16.248772], [3.758637, 6.161694, 16.242713], [6.233924, 3.645141, 16.253542], [6.260415, 6.145491, 16.351185], [4.970633, 2.495669, 0.010518], [4.95581, 4.970066, 0.009139], [2.475097, 0.027263, 0.010707], [7.469689, 4.964416, 0.010321], [4.987954, 0.025801, 0.011922], [6.192657, 3.728548, 1.786878], [6.215035, 6.222638, 1.681547], [3.750799, 1.263307, 1.788441], [6.224313, -1.25212, 1.787354], [3.720179, 6.244645, 1.787699], [7.391701, 4.98145, 3.469056], [4.97151, -0.054632, 3.468794], [4.973049, 2.495057, 3.637353], [4.97405, 5.044698, 3.467399], [2.552725, 0.009185, 3.467871], [5.253872, 0.802436, 12.472725], [4.681136, 4.177223, 12.474829], [1.69569, 0.303532, 12.49148], [3.734152, -1.252562, 12.642464], [8.260691, 4.700621, 12.460317], [4.495553, 5.984865, 10.80053], [6.451331, 4.500063, 10.790702], [3.491655, 0.48408, 10.796761], [5.448216, -0.995022, 10.785932], [4.979759, 2.495223, 10.688289], [3.729253, -1.233151, 9.016727], [8.184509, 4.724247, 9.018106], [5.226471, 0.736095, 9.016538], [4.719053, 4.254109, 9.016925], [1.763752, 0.262626, 9.015323], [5.448771, -0.995259, 7.240367], [7.45747, -2.473811, 7.345698], [4.496095, 5.984294, 7.238804], [6.452494, 4.503098, 7.239891], [3.49353, 0.486364, 7.239546], [4.685887, 4.181498, 5.558189], [1.689539, 0.297731, 5.558451], [3.730213, -1.230851, 5.389892], [8.255159, 4.69406, 5.559846], [5.258585, 0.809045, 5.559375]]}, "relaxed_by_dft_angstrom": {"symbols": ["Co", "Co", "Co", "Co", "Co", "Co", "Co", "Co", "Co", "Co", "Co", "Co", "Co", "Co", "Co", "Co", "Co", "Co", "Co", "Co", "Co", "Co", "Co", "Co", "Co", "Co", "Co", "Co", "Co", "Co", "Co", "Co", "Co", "Co", "Co", "Co", "Co", "Co", "Co", "Co", "Co", "Co", "Co", "Co", "Co", "Co", "Co", "Co", "Co", "Co", "Co", "Co", "Co", "Co", "Co", "Co", "Co", "Co", "Co", "Co", "Co", "Co", "Co", "Co", "Co", "Co", "Co", "Co", "Co", "Co", "Co", "Co", "Co", "Co", "Co", "Co", "Co", "Co", "Co", "Co", "Co", "Co", "Co", "Co", "Co", "Co", "Co", "Co", "Co", "Co", "Co", "Co", "Co", "Co", "Co", "Co", "Co", "Co", "Co", "Co"], "cell": [[7.453895, -2.484632, 0.0], [2.484632, 7.453895, 0.0], [0.041411, -0.082821, 18.012229]], "positions": [[7.574829, 2.418711, 14.557733], [2.432145, 2.408647, 14.555177], [2.541164, 4.8124, 14.54188], [4.997622, 2.438359, 14.390403], [7.501468, 0.018266, 14.568661], [8.760157, 3.667073, 16.238679], [3.775393, 3.638, 16.252567], [6.242209, 1.196888, 16.241998], [1.262055, 1.164891, 16.256473], [1.288668, 3.663792, 16.35432], [2.48478, 7.466717, 0.010639], [7.432556, 0.006865, 0.010212], [7.447611, 2.520779, 0.010316], [2.496038, 2.474037, 0.010935], [2.510206, 4.99364, 0.011153], [1.222444, 1.245851, 1.785334], [1.245297, 3.739597, 1.678866], [8.720533, 3.748169, 1.787261], [3.738557, 3.717602, 1.785328], [6.205424, 1.27712, 1.787202], [2.399749, 2.491655, 3.476951], [2.492056, 4.89271, 3.477289], [2.486952, 7.46588, 3.64385], [7.45224, 0.099365, 3.477366], [7.544876, 2.500732, 3.477572], [2.786984, 5.782823, 12.481741], [7.147217, -0.809918, 12.484297], [6.650999, 2.804309, 12.497594], [8.710272, 1.224636, 12.649071], [3.307243, 2.195138, 12.470813], [6.981502, 1.012804, 10.800795], [1.482753, 2.0117, 10.786907], [8.463848, 2.965188, 10.797476], [2.965526, 3.969527, 10.783001], [7.465246, -2.477787, 10.685154], [8.699212, 1.249433, 9.016606], [3.215365, 2.22967, 9.017033], [2.750897, 5.702629, 9.016929], [7.196454, -0.715217, 9.016311], [6.736006, 2.75362, 9.016092], [2.965117, 3.972084, 7.241911], [4.973826, 2.494118, 7.348379], [6.981194, 1.015268, 7.239984], [1.482923, 2.017292, 7.241917], [8.464552, 2.970443, 7.240043], [7.152775, -0.802818, 5.550295], [6.644372, 2.799658, 5.549956], [8.699845, 1.251672, 5.383395], [3.301175, 2.189917, 5.549879], [2.793218, 5.792469, 5.549673], [2.605566, -0.06592, 14.557733], [7.401409, 4.893279, 14.555177], [5.025795, -0.156864, 14.54188], [2.51299, 7.407622, 14.390403], [5.016837, 4.987529, 14.568661], [3.790894, 1.182442, 16.238679], [6.260024, -1.331263, 16.252567], [3.757577, 6.166151, 16.241998], [6.231318, 3.649522, 16.256473], [6.257931, 6.148423, 16.35432], [4.969412, 2.497453, 0.010639], [4.947925, 4.976129, 0.010212], [2.478348, 0.036147, 0.010316], [7.465301, 4.958669, 0.010935], [4.994838, 0.024376, 0.011153], [6.191707, 3.730483, 1.785334], [6.21456, 6.224229, 1.678866], [3.751269, 1.263538, 1.787261], [6.223189, -1.251661, 1.785328], [3.720792, 6.246383, 1.787202], [7.369012, 4.976286, 3.476951], [4.976688, -0.076554, 3.477289], [4.971583, 2.496616, 3.64385], [4.967609, 5.068629, 3.477366], [2.575613, 0.016101, 3.477572], [5.271616, 0.813559, 12.481741], [4.662586, 4.159346, 12.484297], [1.681735, 0.319677, 12.497594], [3.741009, -1.259995, 12.649071], [8.276506, 4.679769, 12.470813], [4.49687, 5.982068, 10.800795], [6.452016, 4.496331, 10.786907], [3.494584, 0.480557, 10.797476], [5.450158, -0.999736, 10.783001], [4.980614, 2.491477, 10.685154], [3.729948, -1.235199, 9.016606], [8.184628, 4.714302, 9.017033], [5.235528, 0.733366, 9.016929], [4.711823, 4.254047, 9.016311], [1.766742, 0.268989, 9.016092], [5.449749, -0.99718, 7.241911], [7.458458, -2.475146, 7.348379], [4.496562, 5.984532, 7.239984], [6.452186, 4.501924, 7.241917], [3.495288, 0.485811, 7.240043], [4.668143, 4.166445, 5.550295], [1.675108, 0.315026, 5.549956], [3.730581, -1.232959, 5.383395], [8.270438, 4.674549, 5.549879], [5.27785, 0.823206, 5.549673]]}}, {"cell": "Σ5(100) twist boundary with one Zn", "site": "in place of one Co, with the grains slid, 12 neighbours at 2.57–2.60 Å and the next at 3.45", "energy_from_the_grain_eV": -0.279, "dft_version": "0.2.0", "k_mesh": [4, 4, 2], "energy_eV": -511339.9759411311, "stress_GPa": [[1.8124, -0.0033, 0.0449], [-0.0033, 1.8193, -0.0864], [0.0449, -0.0864, 0.3343]], "total_site_moment_bohr_magnetons": 193.16, "start_made_by": "relaxation in the learned potential PET-OMat", "start_angstrom": {"symbols": ["Co", "Co", "Co", "Co", "Co", "Co", "Co", "Co", "Co", "Co", "Co", "Co", "Co", "Co", "Co", "Co", "Co", "Co", "Co", "Co", "Co", "Co", "Co", "Co", "Co", "Co", "Co", "Co", "Co", "Co", "Co", "Co", "Co", "Co", "Co", "Co", "Co", "Co", "Co", "Co", "Co", "Co", "Co", "Co", "Co", "Co", "Co", "Co", "Co", "Co", "Co", "Co", "Co", "Co", "Co", "Co", "Co", "Co", "Co", "Co", "Co", "Co", "Co", "Co", "Co", "Co", "Co", "Co", "Co", "Co", "Zn", "Co", "Co", "Co", "Co", "Co", "Co", "Co", "Co", "Co", "Co", "Co", "Co", "Co", "Co", "Co", "Co", "Co", "Co", "Co", "Co", "Co", "Co", "Co", "Co", "Co", "Co", "Co", "Co", "Co"], "cell": [[7.453895, -2.484632, 0.0], [2.484632, 7.453895, 0.0], [0.041411, -0.082821, 18.012229]], "positions": [[7.030118, 2.109379, 14.540293], [1.993382, 2.178835, 14.388913], [2.049224, 4.696095, 14.576087], [4.574412, 2.176686, 14.563098], [6.923992, -0.293368, 14.556496], [8.230228, 3.43563, 16.243066], [3.252767, 3.400328, 16.255795], [5.764856, 0.935895, 16.350213], [0.808537, 0.941138, 16.23961], [0.798198, 3.394373, 16.250081], [1.984498, 7.237196, 0.007755], [6.963711, -0.249485, 0.014899], [6.979627, 2.268898, 0.008907], [1.986128, 2.245187, 0.009847], [1.976782, 4.727304, 0.011161], [0.778762, 1.016357, 1.784776], [0.755619, 3.465354, 1.782164], [8.212549, 3.4982, 1.763799], [3.202432, 3.488111, 1.781948], [5.720109, 1.010413, 1.678451], [1.97042, 2.245255, 3.649473], [1.98273, 4.788151, 3.475077], [2.11108, 7.223405, 3.499242], [6.880092, -0.224393, 3.477466], [6.98686, 2.137127, 3.501838], [3.254303, 5.967456, 12.654856], [7.743704, -0.530496, 12.472604], [7.227822, 3.057649, 12.482403], [9.161023, 1.441073, 12.485275], [3.699891, 2.520466, 12.50649], [7.437296, 1.243044, 10.790672], [1.998478, 2.246733, 10.692711], [8.970776, 3.25206, 10.806462], [3.472532, 4.249346, 10.792675], [7.962964, -2.249293, 10.797853], [9.190523, 1.520967, 9.02821], [3.749408, 2.493785, 9.025378], [3.240934, 5.973275, 9.025331], [7.681462, -0.49083, 9.029066], [7.216187, 2.984693, 9.023461], [3.477277, 4.25045, 7.247724], [5.478654, 2.719465, 7.255214], [7.442669, 1.250364, 7.248321], [1.990713, 2.249458, 7.354818], [8.974972, 3.250869, 7.252687], [7.740279, -0.518128, 5.555243], [7.232793, 3.035113, 5.578293], [9.175621, 1.450191, 5.555136], [3.692749, 2.500171, 5.552145], [3.252434, 5.992638, 5.39837], [2.062773, -0.375001, 14.540961], [6.963441, 4.664071, 14.390537], [4.535041, -0.272604, 14.575996], [2.090247, 7.144317, 14.562232], [4.439139, 4.677641, 14.556185], [3.259618, 0.948683, 16.239855], [5.735212, -1.567811, 16.259493], [3.280191, 5.905366, 16.350141], [5.780505, 3.424682, 16.243164], [5.766315, 5.876423, 16.254134], [4.46647, 2.274992, 0.013683], [4.476125, 4.727248, 0.008851], [2.017715, -0.212989, 0.015114], [6.95585, 4.729656, 0.015508], [4.469001, -0.23934, 0.005285], [5.720858, 3.487448, 1.763442], [5.711398, 5.976339, 1.761462], [3.229776, 1.039924, 1.784457], [5.713643, -1.467736, 1.762091], [3.235235, 5.97993, 1.678615], [6.938097, 4.729089, 3.684774], [4.481437, -0.136328, 3.500264], [4.551404, 2.267175, 3.474393], [4.349188, 4.757153, 3.502485], [2.030835, -0.303101, 3.477511], [5.739095, 0.997581, 12.655125], [5.259962, 4.436637, 12.473518], [2.256027, 0.572359, 12.481561], [4.189534, -1.043967, 12.486178], [8.668699, 5.007367, 12.506767], [4.952081, 6.210506, 10.791551], [6.967727, 4.731369, 10.691452], [4.000754, 0.765904, 10.805734], [5.955009, -0.719128, 10.793273], [5.480051, 2.719266, 10.799342], [4.222314, -0.964436, 9.02274], [8.717677, 4.977048, 9.020016], [5.725201, 1.004104, 9.025323], [5.197545, 4.479637, 9.023689], [2.248607, 0.499446, 9.028612], [5.959457, -0.70776, 7.25455], [7.960586, -2.239207, 7.248983], [4.947087, 6.216962, 7.254525], [6.959802, 4.733897, 7.344166], [3.995159, 0.763734, 7.24545], [5.225482, 4.432963, 5.578569], [2.244372, 0.58049, 5.554678], [4.188983, -1.00407, 5.578841], [8.692303, 5.003391, 5.576006], [5.738552, 1.023659, 5.397894]]}, "relaxed_by_dft_angstrom": {"symbols": ["Co", "Co", "Co", "Co", "Co", "Co", "Co", "Co", "Co", "Co", "Co", "Co", "Co", "Co", "Co", "Co", "Co", "Co", "Co", "Co", "Co", "Co", "Co", "Co", "Co", "Co", "Co", "Co", "Co", "Co", "Co", "Co", "Co", "Co", "Co", "Co", "Co", "Co", "Co", "Co", "Co", "Co", "Co", "Co", "Co", "Co", "Co", "Co", "Co", "Co", "Co", "Co", "Co", "Co", "Co", "Co", "Co", "Co", "Co", "Co", "Co", "Co", "Co", "Co", "Co", "Co", "Co", "Co", "Co", "Co", "Zn", "Co", "Co", "Co", "Co", "Co", "Co", "Co", "Co", "Co", "Co", "Co", "Co", "Co", "Co", "Co", "Co", "Co", "Co", "Co", "Co", "Co", "Co", "Co", "Co", "Co", "Co", "Co", "Co", "Co"], "cell": [[7.453895, -2.484632, 0.0], [2.484632, 7.453895, 0.0], [0.041411, -0.082821, 18.012229]], "positions": [[7.015872, 2.091648, 14.545079], [2.015641, 2.192082, 14.387625], [2.036691, 4.742602, 14.571779], [4.592652, 2.180509, 14.561696], [6.911791, -0.317061, 14.55921], [8.232665, 3.442816, 16.245247], [3.254757, 3.407888, 16.254247], [5.763435, 0.93868, 16.350302], [0.80984, 0.942229, 16.240023], [0.797508, 3.399535, 16.251632], [1.991914, 7.246708, 0.00501], [6.968267, -0.250695, 0.00857], [6.981306, 2.259994, 0.006555], [1.991124, 2.257619, 0.013881], [1.96862, 4.738321, 0.007755], [0.77337, 1.023646, 1.783332], [0.759884, 3.475959, 1.782773], [8.210903, 3.506956, 1.765967], [3.211037, 3.490649, 1.784875], [5.719156, 1.015081, 1.679462], [1.990771, 2.252938, 3.649462], [1.983953, 4.831716, 3.476173], [2.100401, 7.241216, 3.497841], [6.871155, -0.236524, 3.473103], [6.976148, 2.147717, 3.495234], [3.243541, 5.949384, 12.655237], [7.775291, -0.538532, 12.473179], [7.256041, 3.04732, 12.480772], [9.136055, 1.430486, 12.4883], [3.672568, 2.549603, 12.499252], [7.437784, 1.235089, 10.789869], [1.996955, 2.243048, 10.696639], [8.967856, 3.248073, 10.805511], [3.468761, 4.24639, 10.79539], [7.965758, -2.252705, 10.800641], [9.183782, 1.516305, 9.026824], [3.748903, 2.503799, 9.026172], [3.232335, 5.968426, 9.024569], [7.689816, -0.504289, 9.02766], [7.221338, 2.96984, 9.023384], [3.470328, 4.248756, 7.249178], [5.477024, 2.716249, 7.259437], [7.440113, 1.237823, 7.251306], [1.990232, 2.244782, 7.352313], [8.972585, 3.244567, 7.257231], [7.76671, -0.540708, 5.552564], [7.254328, 3.032713, 5.585951], [9.1447, 1.438628, 5.553153], [3.667474, 2.54183, 5.555433], [3.235868, 5.975697, 5.397469], [2.04777, -0.393071, 14.545394], [6.985015, 4.676635, 14.390528], [4.521999, -0.227064, 14.571228], [2.107735, 7.148686, 14.561023], [4.42749, 4.653257, 14.55884], [3.263316, 0.953803, 16.241772], [5.734818, -1.561097, 16.257653], [3.278718, 5.907894, 16.350347], [5.783536, 3.426831, 16.243679], [5.766359, 5.879736, 16.255136], [4.47077, 2.281352, 0.008491], [4.477506, 4.722323, 0.00583], [2.015852, -0.218759, 0.009629], [6.960268, 4.742287, 0.006596], [4.456815, -0.224566, 0.004486], [5.72682, 3.493801, 1.765167], [5.71457, 5.9772, 1.764111], [3.226626, 1.039082, 1.785148], [5.711765, -1.463988, 1.764933], [3.23458, 5.98444, 1.679173], [6.963027, 4.737755, 3.667726], [4.462178, -0.120969, 3.498611], [4.569841, 2.266857, 3.476155], [4.371071, 4.728887, 3.494742], [2.000339, -0.319571, 3.472517], [5.728263, 0.97997, 12.655326], [5.291591, 4.429647, 12.47289], [2.285751, 0.561655, 12.48086], [4.165672, -1.055038, 12.487977], [8.64074, 5.035333, 12.49902], [4.953073, 6.204292, 10.789197], [6.966262, 4.727721, 10.692712], [3.998505, 0.763443, 10.806081], [5.953367, -0.722804, 10.794688], [5.481169, 2.71649, 10.80005], [4.215087, -0.966731, 9.022617], [8.719958, 4.987684, 9.021963], [5.71687, 0.999021, 9.024601], [5.203548, 4.465602, 9.023776], [2.252773, 0.48683, 9.02727], [5.958943, -0.713543, 7.256938], [7.966206, -2.245481, 7.251328], [4.948297, 6.210915, 7.25884], [6.95934, 4.728998, 7.355784], [3.995739, 0.764083, 7.249417], [5.262337, 4.432327, 5.582868], [2.289369, 0.56751, 5.555162], [4.180164, -1.026632, 5.584141], [8.657212, 5.0217, 5.586688], [5.720131, 1.006039, 5.397653]]}}, {"cell": "Σ5(100) twist boundary with one Zn", "site": "in place of one Co, 0.1 Å from site 6, with like sites only 2.45 Å apart, 12 neighbours at 2.46–2.59 Å and the next at 3.45", "energy_from_the_grain_eV": 0.06, "dft_version": "0.2.0", "k_mesh": [4, 4, 2], "energy_eV": -511339.6339292894, "stress_GPa": [[1.8546, 0.0106, -0.0338], [0.0106, 1.8023, -0.1667], [-0.0338, -0.1667, 0.1452]], "total_site_moment_bohr_magnetons": 193.28, "start_made_by": "relaxation in the learned potential PET-OMat", "start_angstrom": {"symbols": ["Co", "Co", "Co", "Co", "Co", "Co", "Co", "Co", "Co", "Co", "Co", "Co", "Co", "Co", "Co", "Co", "Co", "Co", "Co", "Co", "Co", "Co", "Co", "Co", "Co", "Co", "Co", "Co", "Co", "Co", "Co", "Co", "Co", "Co", "Co", "Co", "Co", "Co", "Co", "Co", "Co", "Co", "Co", "Co", "Co", "Co", "Co", "Co", "Co", "Co", "Co", "Co", "Co", "Co", "Co", "Co", "Co", "Co", "Co", "Co", "Co", "Co", "Co", "Co", "Co", "Co", "Co", "Co", "Co", "Zn", "Co", "Co", "Co", "Co", "Co", "Co", "Co", "Co", "Co", "Co", "Co", "Co", "Co", "Co", "Co", "Co", "Co", "Co", "Co", "Co", "Co", "Co", "Co", "Co", "Co", "Co", "Co", "Co", "Co", "Co"], "cell": [[7.453895, -2.484632, 0.0], [2.484632, 7.453895, 0.0], [0.041411, -0.082821, 18.012229]], "positions": [[7.49378, 2.389961, 14.572293], [2.350279, 2.383367, 14.519382], [2.451219, 4.819328, 14.558173], [4.953646, 2.448833, 14.386573], [7.404241, 0.020993, 14.554491], [8.669494, 3.661853, 16.228118], [3.690584, 3.621107, 16.22974], [6.156963, 1.189157, 16.255322], [1.180836, 1.166276, 16.25261], [1.207193, 3.644205, 16.349457], [2.371884, 7.489967, -0.027065], [7.349851, 0.001442, 0.009993], [7.362246, 2.512616, 0.013906], [2.416059, 2.466091, 0.007433], [2.396825, 4.955052, -0.025505], [1.147591, 1.286479, 1.780986], [1.168815, 3.718163, 1.686575], [8.577436, 3.743305, 1.801583], [3.642009, 3.663962, 1.814742], [6.118852, 1.265007, 1.771601], [2.31271, 2.450341, 3.524697], [2.373521, 4.87278, 3.506067], [2.428715, 7.49818, 3.690561], [7.355684, 0.100965, 3.492144], [7.44279, 2.469956, 3.458877], [2.89164, 5.791424, 12.517021], [7.253797, -0.801652, 12.459744], [6.730906, 2.823149, 12.484476], [8.760775, 1.247876, 12.648214], [3.380261, 2.215717, 12.477581], [7.064918, 1.0286, 10.793626], [1.57049, 2.031464, 10.777743], [8.553419, 2.984738, 10.812129], [3.050476, 3.98885, 10.801414], [7.550951, -2.475715, 10.693059], [8.786888, 1.272431, 9.025371], [3.303427, 2.249071, 9.025394], [2.835778, 5.714829, 9.024597], [7.280011, -0.704004, 9.024518], [6.823309, 2.771437, 9.025139], [3.051969, 3.992421, 7.238624], [5.061502, 2.497315, 7.356482], [7.062381, 1.035423, 7.263466], [1.570694, 2.041598, 7.267968], [8.555208, 2.990717, 7.240885], [7.262322, -0.782596, 5.583932], [6.729602, 2.825117, 5.571168], [8.747486, 1.278146, 5.394201], [3.377299, 2.213918, 5.556922], [2.904734, 5.802152, 5.531736], [2.518468, -0.093951, 14.581413], [7.316426, 4.867302, 14.518566], [4.930296, -0.148386, 14.550882], [2.466151, 7.412053, 14.39425], [4.91731, 4.992914, 14.562426], [3.706302, 1.17316, 16.235788], [6.177141, -1.341013, 16.231254], [3.675209, 6.157162, 16.274877], [6.146757, 3.643733, 16.25644], [6.184417, 6.124794, 16.347505], [4.87988, 2.485428, 0.012823], [4.885105, 4.933577, -0.020823], [2.431487, 0.050363, -0.02456], [7.385154, 4.946891, 0.005703], [4.917129, 0.005622, 0.011186], [6.096808, 3.731586, 1.788438], [6.17352, 6.19725, 1.690985], [3.664119, 1.251744, 1.793473], [6.142556, -1.272372, 1.806036], [3.620417, 6.236151, 1.744935], [7.272438, 4.944541, 3.528823], [4.898054, -0.074975, 3.477454], [4.91547, 2.499114, 3.650911], [4.853131, 5.064441, 3.524843], [2.519694, -0.006267, 3.493849], [5.375679, 0.822042, 12.513697], [4.770873, 4.169724, 12.46295], [1.763001, 0.339752, 12.488884], [3.789177, -1.237075, 12.646903], [8.349553, 4.699615, 12.478541], [4.579225, 5.998104, 10.793199], [6.539806, 4.516353, 10.777561], [3.582385, 0.49984, 10.812035], [5.534236, -0.981394, 10.800605], [5.064838, 2.494421, 10.692503], [3.817639, -1.21235, 9.025474], [8.273988, 4.732688, 9.02576], [5.320236, 0.745671, 9.026144], [4.795137, 4.264514, 9.024391], [1.853136, 0.287624, 9.02367], [5.537, -0.974698, 7.240665], [7.544067, -2.469845, 7.35445], [4.582167, 6.001772, 7.263954], [6.54371, 4.523279, 7.271201], [3.585525, 0.508538, 7.243068], [4.785045, 4.176746, 5.591315], [1.756896, 0.340231, 5.581176], [3.785481, -1.205835, 5.407206], [8.345981, 4.698095, 5.561006], [5.382591, 0.835339, 5.52919]]}, "relaxed_by_dft_angstrom": {"symbols": ["Co", "Co", "Co", "Co", "Co", "Co", "Co", "Co", "Co", "Co", "Co", "Co", "Co", "Co", "Co", "Co", "Co", "Co", "Co", "Co", "Co", "Co", "Co", "Co", "Co", "Co", "Co", "Co", "Co", "Co", "Co", "Co", "Co", "Co", "Co", "Co", "Co", "Co", "Co", "Co", "Co", "Co", "Co", "Co", "Co", "Co", "Co", "Co", "Co", "Co", "Co", "Co", "Co", "Co", "Co", "Co", "Co", "Co", "Co", "Co", "Co", "Co", "Co", "Co", "Co", "Co", "Co", "Co", "Co", "Zn", "Co", "Co", "Co", "Co", "Co", "Co", "Co", "Co", "Co", "Co", "Co", "Co", "Co", "Co", "Co", "Co", "Co", "Co", "Co", "Co", "Co", "Co", "Co", "Co", "Co", "Co", "Co", "Co", "Co", "Co"], "cell": [[7.453895, -2.484632, 0.0], [2.484632, 7.453895, 0.0], [0.041411, -0.082821, 18.012229]], "positions": [[7.499126, 2.393852, 14.573425], [2.367617, 2.389638, 14.52769], [2.456099, 4.831065, 14.560636], [4.965262, 2.441945, 14.386775], [7.41485, 0.018155, 14.558544], [8.678709, 3.663289, 16.230828], [3.700001, 3.622044, 16.22607], [6.171972, 1.191434, 16.258572], [1.194606, 1.170785, 16.251872], [1.221569, 3.648329, 16.349681], [2.393101, 7.488125, -0.022755], [7.363516, 0.003831, 0.003798], [7.372299, 2.515236, 0.010417], [2.427212, 2.468954, 9.8e-05], [2.413001, 4.965809, -0.013338], [1.15988, 1.275885, 1.782409], [1.181295, 3.720913, 1.687498], [8.598815, 3.74682, 1.798067], [3.65386, 3.675071, 1.811985], [6.131658, 1.269271, 1.76601], [2.327613, 2.452934, 3.520404], [2.382961, 4.881201, 3.487408], [2.445488, 7.492203, 3.68488], [7.368109, 0.106209, 3.490242], [7.448632, 2.477145, 3.458764], [2.879183, 5.786856, 12.510984], [7.244835, -0.800043, 12.461686], [6.723217, 2.822786, 12.489387], [8.742649, 1.242503, 12.650519], [3.366257, 2.219104, 12.472167], [7.052811, 1.027094, 10.791201], [1.557039, 2.028554, 10.778398], [8.540528, 2.983271, 10.81371], [3.037385, 3.986561, 10.802445], [7.538449, -2.475125, 10.693096], [8.773508, 1.269673, 9.025289], [3.294258, 2.247698, 9.026146], [2.822741, 5.712169, 9.024535], [7.270647, -0.710643, 9.024283], [6.81344, 2.766982, 9.024112], [3.038899, 3.99039, 7.238625], [5.05, 2.495729, 7.358697], [7.051526, 1.031773, 7.263518], [1.557453, 2.037609, 7.270459], [8.542831, 2.988447, 7.239676], [7.253332, -0.779741, 5.582252], [6.725963, 2.817397, 5.571123], [8.732838, 1.269287, 5.398], [3.359503, 2.219791, 5.566072], [2.895803, 5.791547, 5.528806], [2.528957, -0.089295, 14.580194], [7.334609, 4.870388, 14.527155], [4.942533, -0.142208, 14.553929], [2.480328, 7.408283, 14.393892], [4.925855, 4.989323, 14.561423], [3.718525, 1.175702, 16.23349], [6.19023, -1.340847, 16.231914], [3.688524, 6.159656, 16.272842], [6.158445, 3.648695, 16.256522], [6.199993, 6.127347, 16.34364], [4.891803, 2.488019, 0.008517], [4.891453, 4.939366, -0.019027], [2.433738, 0.039359, -0.018125], [7.396364, 4.954868, -0.000579], [4.924365, 0.007781, 0.00804], [6.109653, 3.736351, 1.785614], [6.172399, 6.204257, 1.691445], [3.678916, 1.255947, 1.793741], [6.157216, -1.266146, 1.804688], [3.634227, 6.240612, 1.754717], [7.289292, 4.950483, 3.521452], [4.917128, -0.066779, 3.474529], [4.930298, 2.497321, 3.651773], [4.854134, 5.056199, 3.528322], [2.530282, -0.002814, 3.497632], [5.362409, 0.818251, 12.507197], [4.76066, 4.169261, 12.462213], [1.753417, 0.337627, 12.492542], [3.772016, -1.243229, 12.649249], [8.336992, 4.703836, 12.472368], [4.56673, 5.996474, 10.790827], [6.526626, 4.513647, 10.777897], [3.56889, 0.497908, 10.812917], [5.52232, -0.983181, 10.801682], [5.0532, 2.4939, 10.692032], [3.803926, -1.215422, 9.025218], [8.26449, 4.73188, 9.026139], [5.308098, 0.741442, 9.02636], [4.784846, 4.258607, 9.024986], [1.841842, 0.283004, 9.023768], [5.524886, -0.978664, 7.24036], [7.533103, -2.472258, 7.352093], [4.569361, 5.998174, 7.26596], [6.531335, 4.518199, 7.272793], [3.572021, 0.506477, 7.243609], [4.782366, 4.17406, 5.595512], [1.748158, 0.335764, 5.584193], [3.770238, -1.215087, 5.405247], [8.329415, 4.702118, 5.565856], [5.365321, 0.831355, 5.537268]]}}], "run_times": ["r²SCAN equation of state in the DFT code (1 atoms): 20 s on 16 vCPUs (Intel Xeon).", "vibrations with the learned potential PET-OMat (108 atoms): 93 s on 16 vCPUs (AMD EPYC).", "search for sites, and vibrations, with the learned potential PET-OMat, 4 runs (88 to 108 atoms): 79 to 165 s each on 16 vCPUs (AMD EPYC, Intel Xeon).", "r²SCAN relaxation, 2 runs (108 atoms): 507 to 2,129 s each on 16 vCPUs (AMD EPYC, Intel Xeon).", "search for the boundary's structure with the learned potential PET-OMat, 3 runs (88 to 100 atoms): 51 to 63 s each on 16 vCPUs (AMD EPYC).", "r²SCAN relaxation, 11 runs (88 to 100 atoms): 666 to 3,335 s each on 60 vCPUs (AMD EPYC, Intel Xeon)."]}